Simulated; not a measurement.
{"material": "H in Pd at 550 K", "family": "solutes at the grain boundaries of liners, plugs and other chip metals", "design": {"metal": "Pd", "solute": "H", "kelvin": 550}, "subject": "A solute's segregation to high-angle grain boundaries of a metal", "method": "The DFT code: r²SCAN with PAW at 420 eV and Gaussian smearing of 0.2 eV, extrapolated to none, with spin where the host is Co, and a starting spin on solutes that may keep one. One solute lies in a crystal of 96 to 128 atoms, or at one of three high-angle boundaries in a periodic bicrystal of 80 to 112. The learned potential PET-OMat (or PET-MAD, for Ti, and for O and F in Co, Mo and W) picks up to four sites at each, and DFT relaxes them. The boundaries' widths, the harmonic vibrations and the thermal expansion come from such a potential. White and Coghlan's isotherm combines the sites. Each energy is corrected, from DFT's stress, for the strain that the cell would release if the grain could swell or the boundary widen. The boundary's stiffness is the potential's.", "check_against_measurements": {"summary": "No usable free energy of one solute was found measured in any of these metals, so the checks are on others. On fourteen pairs in Cu, Ni, Al, Pt and Nb, the change between two solutes was 0.28 eV off, against 0.46 for predicting no change, and on ten in Fe it was 0.55 against 0.35, mostly since P and S were 1.1 and 0.7 eV too strong, with nearly every large change in the right direction. The measured values were about 0.6 of ours, so the error grows with the strength. Four pairs in hcp metals were checked, which is too few for a verdict. Ca and Y in Mg (−0.37 and −0.25 eV) were near the −0.32 and −0.27 that we derived from single boundaries' profiles (Mouhib 2024, whose own value from the peak is about −0.16, and Robson 2016). Co and Cr in Zr were too strong by 1.2 and 0.5 eV, against tracer diffusion's −0.07 and 0 (Corvalán Moya 2007), and the cause is unchecked. In an as-grown Ru film, which needn't be at equilibrium, one impurity that segregates in our calculation wasn't enriched at the boundaries (Wang and co-workers). Nothing checks the deepest site or the added volume, and the clean boundaries' energies, which the reports print, failed a check against hot metals, by threefold in W and Mo.", "properties": {"free energy of segregation to the boundaries": {"bar": "unchecked", "least_change_taken_as_resolved": "0.7 eV"}}, "failed": {"a clean boundary's energy": "an error in a change of 0.60 in the logarithm, against a bar of 0.30 and 0.50 for predicting no change"}}, "limits": "Three ordered boundaries stand for a polycrystal's. The sites fill independently, so solutes neither attract nor repel one another, beyond their own images 5 to 10 Å away. Whether the solute would dissolve or precipitate isn't tested. A site is set aside if the boundary rebuilds around it and stays so without the solute. In the small cell one grain can slide about 1 Å towards a solute. Such sites are kept, and their number is rough. A solute with no preference comes out near −0.05 eV, since the sites that are counted can make several monolayers. The boundaries in Ti, hcp Co and Au include twins or other boundaries of low energy, since some that are more general rebuild in the potential. r²SCAN in the DFT code gives hcp Co a fault of −75 mJ/m², against a measured 27 (Korner 1983), and magnetises Pd, which is held nonmagnetic here. The causes are unchecked. A solute with spin starts from one state in each cell, and no lower one is sought. In test cells of non-magnetic metals, of which only Cu's had a grain boundary, other starts lowered none by more than 0.13 eV, except Co in Au (0.7 eV). At the twist boundaries of Ti and hcp Co, the k-mesh lacks some of the cell's symmetry along its long axis, which the DFT code may warn of. The effect wasn't measured.", "values": [{"property": "volume that one dissolved atom adds", "value": 3.888, "unit": "Å³"}, {"property": "free energy of segregation to the boundaries", "value": -0.085, "unit": "eV"}, {"property": "segregation energy at the deepest site that was calculated", "value": -0.282, "unit": "eV"}], "free_energy_of_segregation_eV_by_kelvin": {"400": -0.112, "500": -0.094, "600": -0.077, "700": -0.06, "800": -0.043, "900": -0.027}, "report": "Pd is fcc here, with a = 3.908 Å and a bulk modulus of 184 GPa.\nIn the grain, H (interstitial, 4 neighbours at 1.77 Å and the next at 3.25) changes the volume by +3.89 Å³, or +26% of one Pd atom's. The learned potential PET-OMat relaxed that cell, and r²SCAN's forces on it were too small to ask for a further step.\nAnother site there (interstitial, 6 neighbours at 1.98 Å and the next at 3.40) is 0.01 eV higher.\nThe energy to move one H from the grain to each site, without vibrations, so that a negative one attracts it. The learned potential PET-OMat picked and first relaxed these sites, and r²SCAN in the DFT code relaxed them further wherever its forces asked for that. A site's number names a place in that clean boundary, and is the same for every solute in this metal. Its count can take in other sites that are nearly alike.\n  Σ5(210) tilt, clean 0.96 J/m² at 0 K:\n    -0.28 eV, counted as 5.9 sites/nm² (interstitial, 3 neighbours at 1.81–1.82 Å and the next at 2.53)\n    -0.16 eV, counted as 11.7 sites/nm² (interstitial, 5 neighbours at 1.75–2.09 Å and the next at 2.56)\n    -0.15 eV, counted as 11.7 sites/nm² (interstitial, 5 neighbours at 1.81–2.03 Å and the next at 3.02)\n    -0.06 eV, counted as 5.9 sites/nm² (in place of one Pd, 0.9 Å from site 1, 3 neighbours at 1.78–1.80 Å and the next at 2.45)\n  Σ9(221) tilt, clean 0.80 J/m² at 0 K:\n    -0.17 eV, counted as 8.7 sites/nm² (interstitial, with like sites only 2.75 Å apart, 4 neighbours at 1.78–1.90 Å and the next at 3.08)\n    -0.14 eV, counted as 4.4 sites/nm² (interstitial, with like sites only 2.75 Å apart, 4 neighbours at 1.84–1.99 Å and the next at 2.55)\n    -0.14 eV, counted as 4.4 sites/nm² (interstitial, with like sites only 2.75 Å apart, 5 neighbours at 1.84–2.20 Å and the next at 3.09)\n  Σ5(100) twist, clean 0.73 J/m² at 0 K:\n    -0.25 eV, counted as 5.2 sites/nm² (interstitial, 4 neighbours at 1.85 Å and the next at 3.24)\n    -0.17 eV, counted as 10.5 sites/nm² (interstitial, with like sites only 2.68 Å apart, 4 neighbours at 1.77–1.82 Å and the next at 3.15)\n    -0.16 eV, counted as 21.0 sites/nm² (interstitial, with like sites only 2.23 Å apart, 3 neighbours at 1.73–1.81 Å and the next at 2.55)\nTo the three boundaries together, at 550 K and a quarter of a monolayer, the free energy of segregation is -0.09 eV. It would be -0.17 without the vibrations and thermal expansion, which are the learned potential's, on the structures that it relaxed.", "cells": [{"cell": "clean grain", "k_mesh": [6, 6, 6], "energy_eV": -754458.8097940629, "stress_GPa": [[-0.1881, 0.0, 0.0], [0.0, -0.1881, -0.0], [0.0, -0.0, -0.1881]], "total_site_moment_bohr_magnetons": 0.0, "start_made_by": "the ideal lattice", "start_angstrom": {"symbols": ["Pd", "Pd", "Pd", "Pd", "Pd", "Pd", "Pd", "Pd", "Pd", "Pd", "Pd", "Pd", "Pd", "Pd", "Pd", "Pd", "Pd", "Pd", "Pd", "Pd", "Pd", "Pd", "Pd", "Pd", "Pd", "Pd", "Pd", "Pd", "Pd", "Pd", "Pd", "Pd", "Pd", "Pd", "Pd", "Pd", "Pd", "Pd", "Pd", "Pd", "Pd", "Pd", "Pd", "Pd", "Pd", "Pd", "Pd", "Pd", "Pd", "Pd", "Pd", "Pd", "Pd", "Pd", "Pd", "Pd", "Pd", "Pd", "Pd", "Pd", "Pd", "Pd", "Pd", "Pd", "Pd", "Pd", "Pd", "Pd", "Pd", "Pd", "Pd", "Pd", "Pd", "Pd", "Pd", "Pd", "Pd", "Pd", "Pd", "Pd", "Pd", "Pd", "Pd", "Pd", "Pd", "Pd", "Pd", "Pd", "Pd", "Pd", "Pd", "Pd", "Pd", "Pd", "Pd", "Pd", "Pd", "Pd", "Pd", "Pd", "Pd", "Pd", "Pd", "Pd", "Pd", "Pd", "Pd", "Pd"], "cell": [[11.7243, 0.0, 0.0], [0.0, 11.7243, 0.0], [0.0, 0.0, 11.7243]], "positions": [[0.0, 0.0, 0.0], [0.0, 1.95405, 1.95405], [1.95405, 0.0, 1.95405], [1.95405, 1.95405, 0.0], [0.0, 0.0, 3.9081], [0.0, 1.95405, 5.86215], [1.95405, 0.0, 5.86215], [1.95405, 1.95405, 3.9081], [0.0, 0.0, 7.8162], [0.0, 1.95405, 9.77025], [1.95405, 0.0, 9.77025], [1.95405, 1.95405, 7.8162], [0.0, 3.9081, 0.0], [0.0, 5.86215, 1.95405], [1.95405, 3.9081, 1.95405], [1.95405, 5.86215, 0.0], [0.0, 3.9081, 3.9081], [0.0, 5.86215, 5.86215], [1.95405, 3.9081, 5.86215], [1.95405, 5.86215, 3.9081], [0.0, 3.9081, 7.8162], [0.0, 5.86215, 9.77025], [1.95405, 3.9081, 9.77025], [1.95405, 5.86215, 7.8162], [0.0, 7.8162, 0.0], [0.0, 9.77025, 1.95405], [1.95405, 7.8162, 1.95405], [1.95405, 9.77025, 0.0], [0.0, 7.8162, 3.9081], [0.0, 9.77025, 5.86215], [1.95405, 7.8162, 5.86215], [1.95405, 9.77025, 3.9081], [0.0, 7.8162, 7.8162], [0.0, 9.77025, 9.77025], [1.95405, 7.8162, 9.77025], [1.95405, 9.77025, 7.8162], [3.9081, 0.0, 0.0], [3.9081, 1.95405, 1.95405], [5.86215, 0.0, 1.95405], [5.86215, 1.95405, 0.0], [3.9081, 0.0, 3.9081], [3.9081, 1.95405, 5.86215], [5.86215, 0.0, 5.86215], [5.86215, 1.95405, 3.9081], [3.9081, 0.0, 7.8162], [3.9081, 1.95405, 9.77025], [5.86215, 0.0, 9.77025], [5.86215, 1.95405, 7.8162], [3.9081, 3.9081, 0.0], [3.9081, 5.86215, 1.95405], [5.86215, 3.9081, 1.95405], [5.86215, 5.86215, 0.0], [3.9081, 3.9081, 3.9081], [3.9081, 5.86215, 5.86215], [5.86215, 3.9081, 5.86215], [5.86215, 5.86215, 3.9081], [3.9081, 3.9081, 7.8162], [3.9081, 5.86215, 9.77025], [5.86215, 3.9081, 9.77025], [5.86215, 5.86215, 7.8162], [3.9081, 7.8162, 0.0], [3.9081, 9.77025, 1.95405], [5.86215, 7.8162, 1.95405], [5.86215, 9.77025, 0.0], [3.9081, 7.8162, 3.9081], [3.9081, 9.77025, 5.86215], [5.86215, 7.8162, 5.86215], [5.86215, 9.77025, 3.9081], [3.9081, 7.8162, 7.8162], [3.9081, 9.77025, 9.77025], [5.86215, 7.8162, 9.77025], [5.86215, 9.77025, 7.8162], [7.8162, 0.0, 0.0], [7.8162, 1.95405, 1.95405], [9.77025, 0.0, 1.95405], [9.77025, 1.95405, 0.0], [7.8162, 0.0, 3.9081], [7.8162, 1.95405, 5.86215], [9.77025, 0.0, 5.86215], [9.77025, 1.95405, 3.9081], [7.8162, 0.0, 7.8162], [7.8162, 1.95405, 9.77025], [9.77025, 0.0, 9.77025], [9.77025, 1.95405, 7.8162], [7.8162, 3.9081, 0.0], [7.8162, 5.86215, 1.95405], [9.77025, 3.9081, 1.95405], [9.77025, 5.86215, 0.0], [7.8162, 3.9081, 3.9081], [7.8162, 5.86215, 5.86215], [9.77025, 3.9081, 5.86215], [9.77025, 5.86215, 3.9081], [7.8162, 3.9081, 7.8162], [7.8162, 5.86215, 9.77025], [9.77025, 3.9081, 9.77025], [9.77025, 5.86215, 7.8162], [7.8162, 7.8162, 0.0], [7.8162, 9.77025, 1.95405], [9.77025, 7.8162, 1.95405], [9.77025, 9.77025, 0.0], [7.8162, 7.8162, 3.9081], [7.8162, 9.77025, 5.86215], [9.77025, 7.8162, 5.86215], [9.77025, 9.77025, 3.9081], [7.8162, 7.8162, 7.8162], [7.8162, 9.77025, 9.77025], [9.77025, 7.8162, 9.77025], [9.77025, 9.77025, 7.8162]]}, "relaxed_by_dft_angstrom": {"symbols": ["Pd", "Pd", "Pd", "Pd", "Pd", "Pd", "Pd", "Pd", "Pd", "Pd", "Pd", "Pd", "Pd", "Pd", "Pd", "Pd", "Pd", "Pd", "Pd", "Pd", "Pd", "Pd", "Pd", "Pd", "Pd", "Pd", "Pd", "Pd", "Pd", "Pd", "Pd", "Pd", "Pd", "Pd", "Pd", "Pd", "Pd", "Pd", "Pd", "Pd", "Pd", "Pd", "Pd", "Pd", "Pd", "Pd", "Pd", "Pd", "Pd", "Pd", "Pd", "Pd", "Pd", "Pd", "Pd", "Pd", "Pd", "Pd", "Pd", "Pd", "Pd", "Pd", "Pd", "Pd", "Pd", "Pd", "Pd", "Pd", "Pd", "Pd", "Pd", "Pd", "Pd", "Pd", "Pd", "Pd", "Pd", "Pd", "Pd", "Pd", "Pd", "Pd", "Pd", "Pd", "Pd", "Pd", "Pd", "Pd", "Pd", "Pd", "Pd", "Pd", "Pd", "Pd", "Pd", "Pd", "Pd", "Pd", "Pd", "Pd", "Pd", "Pd", "Pd", "Pd", "Pd", "Pd", "Pd", "Pd"], "cell": [[11.7243, 0.0, 0.0], [0.0, 11.7243, 0.0], [0.0, 0.0, 11.7243]], "positions": [[0.0, 0.0, 0.0], [0.0, 1.95405, 1.95405], [1.95405, 0.0, 1.95405], [1.95405, 1.95405, 0.0], [0.0, 0.0, 3.9081], [0.0, 1.95405, 5.86215], [1.95405, 0.0, 5.86215], [1.95405, 1.95405, 3.9081], [0.0, 0.0, 7.8162], [0.0, 1.95405, 9.77025], [1.95405, 0.0, 9.77025], [1.95405, 1.95405, 7.8162], [0.0, 3.9081, 0.0], [0.0, 5.86215, 1.95405], [1.95405, 3.9081, 1.95405], [1.95405, 5.86215, 0.0], [0.0, 3.9081, 3.9081], [0.0, 5.86215, 5.86215], [1.95405, 3.9081, 5.86215], [1.95405, 5.86215, 3.9081], [0.0, 3.9081, 7.8162], [0.0, 5.86215, 9.77025], [1.95405, 3.9081, 9.77025], [1.95405, 5.86215, 7.8162], [0.0, 7.8162, 0.0], [0.0, 9.77025, 1.95405], [1.95405, 7.8162, 1.95405], [1.95405, 9.77025, 0.0], [0.0, 7.8162, 3.9081], [0.0, 9.77025, 5.86215], [1.95405, 7.8162, 5.86215], [1.95405, 9.77025, 3.9081], [0.0, 7.8162, 7.8162], [0.0, 9.77025, 9.77025], [1.95405, 7.8162, 9.77025], [1.95405, 9.77025, 7.8162], [3.9081, 0.0, 0.0], [3.9081, 1.95405, 1.95405], [5.86215, 0.0, 1.95405], [5.86215, 1.95405, 0.0], [3.9081, 0.0, 3.9081], [3.9081, 1.95405, 5.86215], [5.86215, 0.0, 5.86215], [5.86215, 1.95405, 3.9081], [3.9081, 0.0, 7.8162], [3.9081, 1.95405, 9.77025], [5.86215, 0.0, 9.77025], [5.86215, 1.95405, 7.8162], [3.9081, 3.9081, 0.0], [3.9081, 5.86215, 1.95405], [5.86215, 3.9081, 1.95405], [5.86215, 5.86215, 0.0], [3.9081, 3.9081, 3.9081], [3.9081, 5.86215, 5.86215], [5.86215, 3.9081, 5.86215], [5.86215, 5.86215, 3.9081], [3.9081, 3.9081, 7.8162], [3.9081, 5.86215, 9.77025], [5.86215, 3.9081, 9.77025], [5.86215, 5.86215, 7.8162], [3.9081, 7.8162, 0.0], [3.9081, 9.77025, 1.95405], [5.86215, 7.8162, 1.95405], [5.86215, 9.77025, 0.0], [3.9081, 7.8162, 3.9081], [3.9081, 9.77025, 5.86215], [5.86215, 7.8162, 5.86215], [5.86215, 9.77025, 3.9081], [3.9081, 7.8162, 7.8162], [3.9081, 9.77025, 9.77025], [5.86215, 7.8162, 9.77025], [5.86215, 9.77025, 7.8162], [7.8162, 0.0, 0.0], [7.8162, 1.95405, 1.95405], [9.77025, 0.0, 1.95405], [9.77025, 1.95405, 0.0], [7.8162, 0.0, 3.9081], [7.8162, 1.95405, 5.86215], [9.77025, 0.0, 5.86215], [9.77025, 1.95405, 3.9081], [7.8162, 0.0, 7.8162], [7.8162, 1.95405, 9.77025], [9.77025, 0.0, 9.77025], [9.77025, 1.95405, 7.8162], [7.8162, 3.9081, 0.0], [7.8162, 5.86215, 1.95405], [9.77025, 3.9081, 1.95405], [9.77025, 5.86215, 0.0], [7.8162, 3.9081, 3.9081], [7.8162, 5.86215, 5.86215], [9.77025, 3.9081, 5.86215], [9.77025, 5.86215, 3.9081], [7.8162, 3.9081, 7.8162], [7.8162, 5.86215, 9.77025], [9.77025, 3.9081, 9.77025], [9.77025, 5.86215, 7.8162], [7.8162, 7.8162, 0.0], [7.8162, 9.77025, 1.95405], [9.77025, 7.8162, 1.95405], [9.77025, 9.77025, 0.0], [7.8162, 7.8162, 3.9081], [7.8162, 9.77025, 5.86215], [9.77025, 7.8162, 5.86215], [9.77025, 9.77025, 3.9081], [7.8162, 7.8162, 7.8162], [7.8162, 9.77025, 9.77025], [9.77025, 7.8162, 9.77025], [9.77025, 9.77025, 7.8162]]}}, {"cell": "grain with one H", "site": "interstitial, 4 neighbours at 1.77 Å and the next at 3.25", "energy_from_the_grain_eV": 0.0, "k_mesh": [6, 6, 6], "energy_eV": -754474.8440782207, "stress_GPa": [[-0.6332, -0.0, -0.0], [-0.0, -0.6332, 0.0], [-0.0, 0.0, -0.6332]], "total_site_moment_bohr_magnetons": 0.0, "start_made_by": "relaxation in the learned potential PET-OMat", "start_angstrom": {"symbols": ["Pd", "Pd", "Pd", "Pd", "Pd", "Pd", "Pd", "Pd", "Pd", "Pd", "Pd", "Pd", "Pd", "Pd", "Pd", "Pd", "Pd", "Pd", "Pd", "Pd", "Pd", "Pd", "Pd", "Pd", "Pd", "Pd", "Pd", "Pd", "Pd", "Pd", "Pd", "Pd", "Pd", "Pd", "Pd", "Pd", "Pd", "Pd", "Pd", "Pd", "Pd", "Pd", "Pd", "Pd", "Pd", "Pd", "Pd", "Pd", "Pd", "Pd", "Pd", "Pd", "Pd", "Pd", "Pd", "Pd", "Pd", "Pd", "Pd", "Pd", "Pd", "Pd", "Pd", "Pd", "Pd", "Pd", "Pd", "Pd", "Pd", "Pd", "Pd", "Pd", "Pd", "Pd", "Pd", "Pd", "Pd", "Pd", "Pd", "Pd", "Pd", "Pd", "Pd", "Pd", "Pd", "Pd", "Pd", "Pd", "Pd", "Pd", "Pd", "Pd", "Pd", "Pd", "Pd", "Pd", "Pd", "Pd", "Pd", "Pd", "Pd", "Pd", "Pd", "Pd", "Pd", "Pd", "Pd", "Pd", "H"], "cell": [[11.7243, 0.0, 0.0], [0.0, 11.7243, 0.0], [0.0, 0.0, 11.7243]], "positions": [[-0.041969, -0.040497, -0.037865], [-0.041969, 2.000209, 2.002841], [1.998737, -0.040497, 2.002841], [1.998737, 2.000209, -0.037865], [-0.003104, -0.001632, 3.921666], [0.00098, 1.95726, 5.867813], [1.955788, 0.002452, 5.867813], [1.959872, 1.961344, 3.921666], [0.00098, 0.002452, 7.821463], [-0.003104, 1.961344, 9.76761], [1.959872, -0.001632, 9.76761], [1.955788, 1.95726, 7.821463], [-0.003104, 3.919034, 0.001], [0.00098, 5.865181, 1.959892], [1.959872, 3.919034, 1.963976], [1.955788, 5.865181, 0.005084], [-0.000841, 3.924836, 3.927468], [-0.00026, 5.868819, 5.871451], [1.956695, 3.913599, 5.870605], [1.956695, 5.867973, 3.916231], [7.3e-05, 3.913599, 7.818671], [7.3e-05, 5.867973, 9.773045], [1.957609, 3.924836, 9.761808], [1.957027, 5.868819, 7.817825], [0.00098, 7.818831, 0.005084], [-0.003104, 9.764978, 1.963976], [1.955788, 7.818831, 1.959892], [1.959872, 9.764978, 0.001], [7.3e-05, 7.816039, 3.916231], [7.3e-05, 9.770413, 5.870605], [1.957027, 7.815193, 5.871451], [1.957609, 9.759176, 3.927468], [-0.00026, 7.815193, 7.817825], [-0.000841, 9.759176, 9.761808], [1.956695, 7.816039, 9.773045], [1.956695, 9.770413, 7.818671], [3.917562, -0.001632, 0.001], [3.917562, 1.961344, 1.963976], [5.863709, 0.002452, 1.959892], [5.863709, 1.95726, 0.005084], [3.923364, 0.000631, 3.927468], [3.912126, 1.958167, 5.870605], [5.867347, 0.001212, 5.871451], [5.866501, 1.958167, 3.916231], [3.912126, 0.001545, 7.818671], [3.923364, 1.959081, 9.761808], [5.866501, 0.001545, 9.773045], [5.867347, 1.9585, 7.817825], [3.923364, 3.924836, 0.003263], [3.912126, 5.867973, 1.960799], [5.866501, 3.913599, 1.960799], [5.867347, 5.868819, 0.003844], [3.910519, 3.911992, 3.914624], [3.91164, 5.865097, 5.867729], [5.863625, 3.913112, 5.867729], [5.863625, 5.865097, 3.915744], [3.912433, 3.913905, 7.818823], [3.912433, 5.867821, 9.772739], [5.866349, 3.913905, 9.772739], [5.864597, 5.866069, 7.820575], [3.912126, 7.816039, 0.004177], [3.923364, 9.759176, 1.961713], [5.867347, 7.815193, 1.961132], [5.866501, 9.770413, 0.004177], [3.912433, 7.816191, 3.916537], [3.912433, 9.770107, 5.870453], [5.864597, 7.817943, 5.868701], [5.866349, 9.770107, 3.916537], [3.91164, 7.818915, 7.821547], [3.910519, 9.77202, 9.774652], [5.863625, 7.818915, 9.773532], [5.863625, 9.7709, 7.821547], [7.817358, 0.002452, 0.005084], [7.817358, 1.95726, 1.959892], [9.763506, -0.001632, 1.963976], [9.763506, 1.961344, 0.001], [7.814567, 0.001545, 3.916231], [7.813721, 1.9585, 5.871451], [9.768941, 0.001545, 5.870605], [9.757704, 1.959081, 3.927468], [7.813721, 0.001212, 7.817825], [7.814567, 1.958167, 9.773045], [9.757704, 0.000631, 9.761808], [9.768941, 1.958167, 7.818671], [7.814567, 3.913599, 0.004177], [7.813721, 5.868819, 1.961132], [9.757704, 3.924836, 1.961713], [9.768941, 5.867973, 0.004177], [7.814719, 3.913905, 3.916537], [7.816471, 5.866069, 5.868701], [9.768635, 3.913905, 5.870453], [9.768635, 5.867821, 3.916537], [7.817442, 3.913112, 7.821547], [7.817442, 5.865097, 9.773532], [9.770548, 3.911992, 9.774652], [9.769428, 5.865097, 7.821547], [7.813721, 7.815193, 0.003844], [7.814567, 9.770413, 1.960799], [9.768941, 7.816039, 1.960799], [9.757704, 9.759176, 0.003263], [7.817442, 7.818915, 3.915744], [7.817442, 9.7709, 5.867729], [9.769428, 7.818915, 5.867729], [9.770548, 9.77202, 3.914624], [7.816471, 7.817943, 7.820575], [7.814719, 9.770107, 9.772739], [9.768635, 7.816191, 9.772739], [9.768635, 9.770107, 7.818823], [0.978384, 0.979856, 0.982488]]}, "relaxed_by_dft_angstrom": {"symbols": ["Pd", "Pd", "Pd", "Pd", "Pd", "Pd", "Pd", "Pd", "Pd", "Pd", "Pd", "Pd", "Pd", "Pd", "Pd", "Pd", "Pd", "Pd", "Pd", "Pd", "Pd", "Pd", "Pd", "Pd", "Pd", "Pd", "Pd", "Pd", "Pd", "Pd", "Pd", "Pd", "Pd", "Pd", "Pd", "Pd", "Pd", "Pd", "Pd", "Pd", "Pd", "Pd", "Pd", "Pd", "Pd", "Pd", "Pd", "Pd", "Pd", "Pd", "Pd", "Pd", "Pd", "Pd", "Pd", "Pd", "Pd", "Pd", "Pd", "Pd", "Pd", "Pd", "Pd", "Pd", "Pd", "Pd", "Pd", "Pd", "Pd", "Pd", "Pd", "Pd", "Pd", "Pd", "Pd", "Pd", "Pd", "Pd", "Pd", "Pd", "Pd", "Pd", "Pd", "Pd", "Pd", "Pd", "Pd", "Pd", "Pd", "Pd", "Pd", "Pd", "Pd", "Pd", "Pd", "Pd", "Pd", "Pd", "Pd", "Pd", "Pd", "Pd", "Pd", "Pd", "Pd", "Pd", "Pd", "Pd", "H"], "cell": [[11.7243, 0.0, 0.0], [0.0, 11.7243, 0.0], [0.0, 0.0, 11.7243]], "positions": [[-0.041969, -0.040497, -0.037865], [-0.041969, 2.000209, 2.002841], [1.998737, -0.040497, 2.002841], [1.998737, 2.000209, -0.037865], [-0.003104, -0.001632, 3.921666], [0.00098, 1.95726, 5.867813], [1.955788, 0.002452, 5.867813], [1.959872, 1.961344, 3.921666], [0.00098, 0.002452, 7.821463], [-0.003104, 1.961344, 9.76761], [1.959872, -0.001632, 9.76761], [1.955788, 1.95726, 7.821463], [-0.003104, 3.919034, 0.001], [0.00098, 5.865181, 1.959892], [1.959872, 3.919034, 1.963976], [1.955788, 5.865181, 0.005084], [-0.000841, 3.924836, 3.927468], [-0.00026, 5.868819, 5.871451], [1.956695, 3.913599, 5.870605], [1.956695, 5.867973, 3.916231], [7.3e-05, 3.913599, 7.818671], [7.3e-05, 5.867973, 9.773045], [1.957609, 3.924836, 9.761808], [1.957028, 5.868819, 7.817825], [0.00098, 7.818831, 0.005084], [-0.003104, 9.764978, 1.963976], [1.955788, 7.818831, 1.959892], [1.959872, 9.764978, 0.001], [7.3e-05, 7.816039, 3.916231], [7.3e-05, 9.770413, 5.870605], [1.957028, 7.815193, 5.871451], [1.957609, 9.759176, 3.927468], [-0.00026, 7.815193, 7.817825], [-0.000841, 9.759176, 9.761808], [1.956695, 7.816039, 9.773045], [1.956695, 9.770413, 7.818671], [3.917562, -0.001632, 0.001], [3.917562, 1.961344, 1.963976], [5.863709, 0.002452, 1.959892], [5.863709, 1.95726, 0.005084], [3.923364, 0.000631, 3.927468], [3.912127, 1.958167, 5.870605], [5.867347, 0.001212, 5.871451], [5.866501, 1.958167, 3.916231], [3.912127, 0.001545, 7.818671], [3.923364, 1.959081, 9.761808], [5.866501, 0.001545, 9.773045], [5.867347, 1.9585, 7.817825], [3.923364, 3.924836, 0.003263], [3.912127, 5.867973, 1.960799], [5.866501, 3.913599, 1.960799], [5.867347, 5.868819, 0.003844], [3.91052, 3.911992, 3.914624], [3.91164, 5.865097, 5.867729], [5.863625, 3.913112, 5.867729], [5.863625, 5.865097, 3.915744], [3.912433, 3.913905, 7.818823], [3.912433, 5.867821, 9.772739], [5.866349, 3.913905, 9.772739], [5.864597, 5.866069, 7.820575], [3.912127, 7.816039, 0.004177], [3.923364, 9.759176, 1.961713], [5.867347, 7.815193, 1.961132], [5.866501, 9.770413, 0.004177], [3.912433, 7.816191, 3.916537], [3.912433, 9.770107, 5.870453], [5.864597, 7.817943, 5.868701], [5.866349, 9.770107, 3.916537], [3.91164, 7.818915, 7.821547], [3.91052, 9.77202, 9.774652], [5.863625, 7.818915, 9.773532], [5.863625, 9.7709, 7.821547], [7.817359, 0.002452, 0.005084], [7.817359, 1.95726, 1.959892], [9.763506, -0.001632, 1.963976], [9.763506, 1.961344, 0.001], [7.814567, 0.001545, 3.916231], [7.813721, 1.9585, 5.871451], [9.768941, 0.001545, 5.870605], [9.757704, 1.959081, 3.927468], [7.813721, 0.001212, 7.817825], [7.814567, 1.958167, 9.773045], [9.757704, 0.000631, 9.761808], [9.768941, 1.958167, 7.818671], [7.814567, 3.913599, 0.004177], [7.813721, 5.868819, 1.961132], [9.757704, 3.924836, 1.961713], [9.768941, 5.867973, 0.004177], [7.814719, 3.913905, 3.916537], [7.816471, 5.866069, 5.868701], [9.768635, 3.913905, 5.870453], [9.768635, 5.867821, 3.916537], [7.817443, 3.913112, 7.821547], [7.817443, 5.865097, 9.773532], [9.770548, 3.911992, 9.774652], [9.769428, 5.865097, 7.821547], [7.813721, 7.815193, 0.003844], [7.814567, 9.770413, 1.960799], [9.768941, 7.816039, 1.960799], [9.757704, 9.759176, 0.003263], [7.817443, 7.818915, 3.915744], [7.817443, 9.7709, 5.867729], [9.769428, 7.818915, 5.867729], [9.770548, 9.77202, 3.914624], [7.816471, 7.817943, 7.820575], [7.814719, 9.770107, 9.772739], [9.768635, 7.816191, 9.772739], [9.768635, 9.770107, 7.818823], [0.978384, 0.979856, 0.982488]]}}, {"cell": "grain with one H", "site": "interstitial, 6 neighbours at 1.98 Å and the next at 3.40", "energy_from_the_grain_eV": 0.013, "k_mesh": [6, 6, 6], "energy_eV": -754474.8338142484, "stress_GPa": [[-0.4839, 0.0, -0.0], [0.0, -0.4839, 0.0], [-0.0, 0.0, -0.4839]], "total_site_moment_bohr_magnetons": 0.0, "start_made_by": "relaxation in the learned potential PET-OMat", "start_angstrom": {"symbols": ["Pd", "Pd", "Pd", "Pd", "Pd", "Pd", "Pd", "Pd", "Pd", "Pd", "Pd", "Pd", "Pd", "Pd", "Pd", "Pd", "Pd", "Pd", "Pd", "Pd", "Pd", "Pd", "Pd", "Pd", "Pd", "Pd", "Pd", "Pd", "Pd", "Pd", "Pd", "Pd", "Pd", "Pd", "Pd", "Pd", "Pd", "Pd", "Pd", "Pd", "Pd", "Pd", "Pd", "Pd", "Pd", "Pd", "Pd", "Pd", "Pd", "Pd", "Pd", "Pd", "Pd", "Pd", "Pd", "Pd", "Pd", "Pd", "Pd", "Pd", "Pd", "Pd", "Pd", "Pd", "Pd", "Pd", "Pd", "Pd", "Pd", "Pd", "Pd", "Pd", "Pd", "Pd", "Pd", "Pd", "Pd", "Pd", "Pd", "Pd", "Pd", "Pd", "Pd", "Pd", "Pd", "Pd", "Pd", "Pd", "Pd", "Pd", "Pd", "Pd", "Pd", "Pd", "Pd", "Pd", "Pd", "Pd", "Pd", "Pd", "Pd", "Pd", "Pd", "Pd", "Pd", "Pd", "Pd", "Pd", "H"], "cell": [[11.7243, 0.0, 0.0], [0.0, 11.7243, 0.0], [0.0, 0.0, 11.7243]], "positions": [[-0.023659, 0.002831, 0.005463], [-0.006682, 1.964922, 1.967554], [1.955409, 0.002831, 1.984531], [1.955409, 1.981899, 0.005463], [-0.002513, 0.002831, 3.917182], [0.000535, 1.957705, 5.867613], [1.955409, 0.002831, 5.867613], [1.955409, 1.960753, 3.917182], [-0.002513, 0.002831, 7.818044], [-0.006682, 1.964922, 9.767672], [1.955409, 0.002831, 9.750695], [1.955409, 1.960753, 7.818044], [-0.002513, 3.91455, 0.005463], [0.000535, 5.864981, 1.960337], [1.955409, 3.91455, 1.963385], [1.955409, 5.864981, 0.005463], [0.000258, 3.913276, 3.915908], [-0.00011, 5.864981, 5.867613], [1.955409, 3.913631, 5.867613], [1.955409, 5.864981, 3.916262], [0.000258, 3.913276, 7.819318], [0.000535, 5.864981, 9.774889], [1.955409, 3.91455, 9.771842], [1.955409, 5.864981, 7.818964], [-0.002513, 7.815412, 0.005463], [-0.006682, 9.765041, 1.967554], [1.955409, 7.815412, 1.963385], [1.955409, 9.748063, 0.005463], [0.000258, 7.816686, 3.915908], [0.000535, 9.772257, 5.867613], [1.955409, 7.816332, 5.867613], [1.955409, 9.76921, 3.917182], [0.000258, 7.816686, 7.819318], [-0.006682, 9.765041, 9.767672], [1.955409, 7.815412, 9.771842], [1.955409, 9.76921, 7.818044], [3.934477, 0.002831, 0.005463], [3.917499, 1.964922, 1.967554], [5.867128, 0.002831, 1.963385], [5.867128, 1.960753, 0.005463], [3.91333, 0.002831, 3.917182], [3.910283, 1.957705, 5.867613], [5.866208, 0.002831, 5.867613], [5.865854, 1.957982, 3.915908], [3.91333, 0.002831, 7.818044], [3.917499, 1.964922, 9.767672], [5.867128, 0.002831, 9.771842], [5.865854, 1.957982, 7.819318], [3.91333, 3.91455, 0.005463], [3.910283, 5.864981, 1.960337], [5.865854, 3.913276, 1.960614], [5.866208, 5.864981, 0.005463], [3.910559, 3.913276, 3.915908], [3.910928, 5.864981, 5.867613], [5.864466, 3.911889, 5.867613], [5.864466, 5.864981, 3.914521], [3.910559, 3.913276, 7.819318], [3.910283, 5.864981, 9.774889], [5.865854, 3.913276, 9.774612], [5.864466, 5.864981, 7.820706], [3.91333, 7.815412, 0.005463], [3.917499, 9.765041, 1.967554], [5.865854, 7.816686, 1.960614], [5.867128, 9.76921, 0.005463], [3.910559, 7.816686, 3.915908], [3.910283, 9.772257, 5.867613], [5.864466, 7.818074, 5.867613], [5.865854, 9.771981, 3.915908], [3.910559, 7.816686, 7.819318], [3.917499, 9.765041, 9.767672], [5.865854, 7.816686, 9.774612], [5.865854, 9.771981, 7.819318], [7.817559, 0.002831, 0.005463], [7.817559, 1.957705, 1.960337], [9.76799, 0.002831, 1.963385], [9.76799, 1.960753, 0.005463], [7.817559, 0.002831, 3.916262], [7.817559, 1.95835, 5.867613], [9.768909, 0.002831, 5.867613], [9.769264, 1.957982, 3.915908], [7.817559, 0.002831, 7.818964], [7.817559, 1.957705, 9.774889], [9.76799, 0.002831, 9.771842], [9.769264, 1.957982, 7.819318], [7.817559, 3.913631, 0.005463], [7.817559, 5.864981, 1.960982], [9.769264, 3.913276, 1.960614], [9.768909, 5.864981, 0.005463], [7.817559, 3.911889, 3.914521], [7.817559, 5.864981, 5.867613], [9.770651, 3.911889, 5.867613], [9.770651, 5.864981, 3.914521], [7.817559, 3.911889, 7.820706], [7.817559, 5.864981, 9.774244], [9.769264, 3.913276, 9.774612], [9.770651, 5.864981, 7.820706], [7.817559, 7.816332, 0.005463], [7.817559, 9.772257, 1.960337], [9.769264, 7.816686, 1.960614], [9.76799, 9.76921, 0.005463], [7.817559, 7.818074, 3.914521], [7.817559, 9.771612, 5.867613], [9.770651, 7.818074, 5.867613], [9.769264, 9.771981, 3.915908], [7.817559, 7.818074, 7.820706], [7.817559, 9.772257, 9.774889], [9.769264, 7.816686, 9.774612], [9.769264, 9.771981, 7.819318], [1.955409, 0.002831, 0.005463]]}, "relaxed_by_dft_angstrom": {"symbols": ["Pd", "Pd", "Pd", "Pd", "Pd", "Pd", "Pd", "Pd", "Pd", "Pd", "Pd", "Pd", "Pd", "Pd", "Pd", "Pd", "Pd", "Pd", "Pd", "Pd", "Pd", "Pd", "Pd", "Pd", "Pd", "Pd", "Pd", "Pd", "Pd", "Pd", "Pd", "Pd", "Pd", "Pd", "Pd", "Pd", "Pd", "Pd", "Pd", "Pd", "Pd", "Pd", "Pd", "Pd", "Pd", "Pd", "Pd", "Pd", "Pd", "Pd", "Pd", "Pd", "Pd", "Pd", "Pd", "Pd", "Pd", "Pd", "Pd", "Pd", "Pd", "Pd", "Pd", "Pd", "Pd", "Pd", "Pd", "Pd", "Pd", "Pd", "Pd", "Pd", "Pd", "Pd", "Pd", "Pd", "Pd", "Pd", "Pd", "Pd", "Pd", "Pd", "Pd", "Pd", "Pd", "Pd", "Pd", "Pd", "Pd", "Pd", "Pd", "Pd", "Pd", "Pd", "Pd", "Pd", "Pd", "Pd", "Pd", "Pd", "Pd", "Pd", "Pd", "Pd", "Pd", "Pd", "Pd", "Pd", "H"], "cell": [[11.7243, 0.0, 0.0], [0.0, 11.7243, 0.0], [0.0, 0.0, 11.7243]], "positions": [[-0.023659, 0.002831, 0.005463], [-0.006682, 1.964922, 1.967554], [1.955409, 0.002831, 1.984531], [1.955409, 1.981899, 0.005463], [-0.002513, 0.002831, 3.917182], [0.000535, 1.957705, 5.867613], [1.955409, 0.002831, 5.867613], [1.955409, 1.960753, 3.917182], [-0.002513, 0.002831, 7.818044], [-0.006682, 1.964922, 9.767672], [1.955409, 0.002831, 9.750695], [1.955409, 1.960753, 7.818044], [-0.002513, 3.91455, 0.005463], [0.000535, 5.864981, 1.960337], [1.955409, 3.91455, 1.963385], [1.955409, 5.864981, 0.005463], [0.000258, 3.913276, 3.915908], [-0.00011, 5.864981, 5.867613], [1.955409, 3.91363, 5.867613], [1.955409, 5.864981, 3.916262], [0.000258, 3.913276, 7.819318], [0.000535, 5.864981, 9.774889], [1.955409, 3.91455, 9.771842], [1.955409, 5.864981, 7.818964], [-0.002513, 7.815412, 0.005463], [-0.006682, 9.76504, 1.967554], [1.955409, 7.815412, 1.963385], [1.955409, 9.748063, 0.005463], [0.000258, 7.816686, 3.915908], [0.000535, 9.772257, 5.867613], [1.955409, 7.816332, 5.867613], [1.955409, 9.76921, 3.917182], [0.000258, 7.816686, 7.819318], [-0.006682, 9.76504, 9.767672], [1.955409, 7.815412, 9.771842], [1.955409, 9.76921, 7.818044], [3.934477, 0.002831, 0.005463], [3.9175, 1.964922, 1.967554], [5.867128, 0.002831, 1.963385], [5.867128, 1.960753, 0.005463], [3.91333, 0.002831, 3.917182], [3.910283, 1.957705, 5.867613], [5.866208, 0.002831, 5.867613], [5.865854, 1.957982, 3.915908], [3.91333, 0.002831, 7.818044], [3.9175, 1.964922, 9.767672], [5.867128, 0.002831, 9.771842], [5.865854, 1.957982, 7.819318], [3.91333, 3.91455, 0.005463], [3.910283, 5.864981, 1.960337], [5.865854, 3.913276, 1.960614], [5.866208, 5.864981, 0.005463], [3.91056, 3.913276, 3.915908], [3.910928, 5.864981, 5.867613], [5.864466, 3.911889, 5.867613], [5.864466, 5.864981, 3.914521], [3.91056, 3.913276, 7.819318], [3.910283, 5.864981, 9.774889], [5.865854, 3.913276, 9.774612], [5.864466, 5.864981, 7.820706], [3.91333, 7.815412, 0.005463], [3.9175, 9.76504, 1.967554], [5.865854, 7.816686, 1.960614], [5.867128, 9.76921, 0.005463], [3.91056, 7.816686, 3.915908], [3.910283, 9.772257, 5.867613], [5.864466, 7.818074, 5.867613], [5.865854, 9.77198, 3.915908], [3.91056, 7.816686, 7.819318], [3.9175, 9.76504, 9.767672], [5.865854, 7.816686, 9.774612], [5.865854, 9.77198, 7.819318], [7.817559, 0.002831, 0.005463], [7.817559, 1.957705, 1.960337], [9.76799, 0.002831, 1.963385], [9.76799, 1.960753, 0.005463], [7.817559, 0.002831, 3.916262], [7.817559, 1.95835, 5.867613], [9.76891, 0.002831, 5.867613], [9.769264, 1.957982, 3.915908], [7.817559, 0.002831, 7.818964], [7.817559, 1.957705, 9.774889], [9.76799, 0.002831, 9.771842], [9.769264, 1.957982, 7.819318], [7.817559, 3.91363, 0.005463], [7.817559, 5.864981, 1.960982], [9.769264, 3.913276, 1.960614], [9.76891, 5.864981, 0.005463], [7.817559, 3.911889, 3.914521], [7.817559, 5.864981, 5.867613], [9.770651, 3.911889, 5.867613], [9.770651, 5.864981, 3.914521], [7.817559, 3.911889, 7.820706], [7.817559, 5.864981, 9.774244], [9.769264, 3.913276, 9.774612], [9.770651, 5.864981, 7.820706], [7.817559, 7.816332, 0.005463], [7.817559, 9.772257, 1.960337], [9.769264, 7.816686, 1.960614], [9.76799, 9.76921, 0.005463], [7.817559, 7.818074, 3.914521], [7.817559, 9.771612, 5.867613], [9.770651, 7.818074, 5.867613], [9.769264, 9.77198, 3.915908], [7.817559, 7.818074, 7.820706], [7.817559, 9.772257, 9.774889], [9.769264, 7.816686, 9.774612], [9.769264, 9.77198, 7.819318], [1.955409, 0.002831, 0.005463]]}}, {"cell": "clean Σ5(210) tilt boundary", "k_mesh": [4, 4, 2], "energy_eV": -614736.0621304845, "stress_GPa": [[2.4553, -0.009, 0.0613], [-0.009, 2.2455, 0.0176], [0.0613, 0.0176, -0.5007]], "total_site_moment_bohr_magnetons": 0.0, "start_made_by": "relaxation in the learned potential PET-OMat", "start_angstrom": {"symbols": ["Pd", "Pd", "Pd", "Pd", "Pd", "Pd", "Pd", "Pd", "Pd", "Pd", "Pd", "Pd", "Pd", "Pd", "Pd", "Pd", "Pd", "Pd", "Pd", "Pd", "Pd", "Pd", "Pd", "Pd", "Pd", "Pd", "Pd", "Pd", "Pd", "Pd", "Pd", "Pd", "Pd", "Pd", "Pd", "Pd", "Pd", "Pd", "Pd", "Pd", "Pd", "Pd", "Pd", "Pd", "Pd", "Pd", "Pd", "Pd", "Pd", "Pd", "Pd", "Pd", "Pd", "Pd", "Pd", "Pd", "Pd", "Pd", "Pd", "Pd", "Pd", "Pd", "Pd", "Pd", "Pd", "Pd", "Pd", "Pd", "Pd", "Pd", "Pd", "Pd", "Pd", "Pd", "Pd", "Pd", "Pd", "Pd", "Pd", "Pd", "Pd", "Pd", "Pd", "Pd", "Pd", "Pd", "Pd", "Pd"], "cell": [[7.8162, 0.0, 0.0], [0.0, 8.738777, 0.0], [-1.921483, 1.092347, 19.982565]], "positions": [[0.003328, 1.117722, 15.437052], [1.962753, 2.862383, 16.657819], [0.008077, 4.580934, 17.268816], [0.009167, 1.916829, 18.228467], [1.964155, 3.718393, 19.146506], [5.872721, 1.090583, 19.993841], [1.932519, 1.739813, 0.858611], [3.887507, 3.541377, 1.77665], [3.888597, 0.877273, 2.736301], [1.933921, 2.595823, 3.347298], [1.939297, 8.709873, 4.568064], [1.952086, 2.765202, 14.203869], [3.906492, 4.481781, 13.620165], [-0.002989, 1.815455, 12.638717], [1.949822, 3.610019, 11.7161], [1.949211, 0.979267, 10.899016], [-0.005713, 2.729103, 10.002558], [1.947464, 4.47894, 9.1061], [1.946852, 1.848188, 8.289016], [3.899663, 3.642751, 7.3664], [-0.009818, 0.976425, 6.384951], [1.944588, 2.693004, 5.801248], [1.957378, 5.48711, 15.437052], [3.916803, 7.231772, 16.657819], [1.962127, 8.950322, 17.268816], [1.963217, 6.286218, 18.228467], [3.918205, 8.087782, 19.146506], [0.010571, 5.459971, 19.993841], [3.886569, 6.109202, 0.858611], [5.841557, 7.910766, 1.77665], [5.842647, 5.246661, 2.736301], [3.887971, 6.965212, 3.347298], [3.893347, 4.340485, 4.568064], [3.906136, 7.134591, 14.203869], [5.860542, 8.85117, 13.620165], [1.951061, 6.184844, 12.638717], [3.903872, 7.979407, 11.7161], [3.903261, 5.348656, 10.899016], [1.948337, 7.098492, 10.002558], [3.901514, 8.848328, 9.1061], [3.900902, 6.217576, 8.289016], [5.853713, 8.01214, 7.3664], [1.944232, 5.345814, 6.384951], [3.898638, 7.062393, 5.801248], [3.911428, 1.117722, 15.437052], [5.870853, 2.862383, 16.657819], [3.916177, 4.580934, 17.268816], [3.917267, 1.916829, 18.228467], [5.872255, 3.718393, 19.146506], [1.964621, 1.090583, 19.993841], [5.840619, 1.739813, 0.858611], [-0.020593, 3.541377, 1.77665], [-0.019503, 0.877273, 2.736301], [5.842021, 2.595823, 3.347298], [5.847397, 8.709873, 4.568064], [5.860186, 2.765202, 14.203869], [-0.001608, 4.481781, 13.620165], [3.905111, 1.815455, 12.638717], [5.857922, 3.610019, 11.7161], [5.857311, 0.979267, 10.899016], [3.902387, 2.729103, 10.002558], [5.855564, 4.47894, 9.1061], [5.854952, 1.848188, 8.289016], [-0.008437, 3.642751, 7.3664], [3.898282, 0.976425, 6.384951], [5.852688, 2.693004, 5.801248], [5.865478, 5.48711, 15.437052], [0.008703, 7.231772, 16.657819], [5.870227, 8.950322, 17.268816], [5.871317, 6.286218, 18.228467], [0.010105, 8.087782, 19.146506], [3.918671, 5.459971, 19.993841], [-0.021531, 6.109202, 0.858611], [1.933457, 7.910766, 1.77665], [1.934547, 5.246661, 2.736301], [-0.020129, 6.965212, 3.347298], [-0.014753, 4.340485, 4.568064], [-0.001964, 7.134591, 14.203869], [1.952442, 8.85117, 13.620165], [5.859161, 6.184844, 12.638717], [-0.004228, 7.979407, 11.7161], [-0.004839, 5.348656, 10.899016], [5.856437, 7.098492, 10.002558], [-0.006586, 8.848328, 9.1061], [-0.007198, 6.217576, 8.289016], [1.945613, 8.01214, 7.3664], [5.852332, 5.345814, 6.384951], [-0.009462, 7.062393, 5.801248]]}, "relaxed_by_dft_angstrom": {"symbols": ["Pd", "Pd", "Pd", "Pd", "Pd", "Pd", "Pd", "Pd", "Pd", "Pd", "Pd", "Pd", "Pd", "Pd", "Pd", "Pd", "Pd", "Pd", "Pd", "Pd", "Pd", "Pd", "Pd", "Pd", "Pd", "Pd", "Pd", "Pd", "Pd", "Pd", "Pd", "Pd", "Pd", "Pd", "Pd", "Pd", "Pd", "Pd", "Pd", "Pd", "Pd", "Pd", "Pd", "Pd", "Pd", "Pd", "Pd", "Pd", "Pd", "Pd", "Pd", "Pd", "Pd", "Pd", "Pd", "Pd", "Pd", "Pd", "Pd", "Pd", "Pd", "Pd", "Pd", "Pd", "Pd", "Pd", "Pd", "Pd", "Pd", "Pd", "Pd", "Pd", "Pd", "Pd", "Pd", "Pd", "Pd", "Pd", "Pd", "Pd", "Pd", "Pd", "Pd", "Pd", "Pd", "Pd", "Pd", "Pd"], "cell": [[7.8162, 0.0, 0.0], [0.0, 8.738777, 0.0], [-1.921483, 1.092347, 19.982565]], "positions": [[0.003328, 1.117722, 15.437052], [1.962753, 2.862383, 16.657819], [0.008077, 4.580934, 17.268816], [0.009167, 1.916829, 18.228467], [1.964155, 3.718393, 19.146506], [5.872721, 1.090583, 19.993841], [1.932519, 1.739813, 0.858611], [3.887507, 3.541377, 1.77665], [3.888597, 0.877273, 2.736301], [1.933921, 2.595823, 3.347298], [1.939297, 8.709873, 4.568064], [1.952086, 2.765202, 14.203869], [3.906492, 4.481781, 13.620165], [-0.002989, 1.815455, 12.638717], [1.949822, 3.610019, 11.7161], [1.949211, 0.979267, 10.899016], [-0.005713, 2.729103, 10.002558], [1.947464, 4.47894, 9.1061], [1.946852, 1.848188, 8.289016], [3.899663, 3.642751, 7.3664], [-0.009818, 0.976425, 6.384951], [1.944588, 2.693004, 5.801248], [1.957378, 5.48711, 15.437052], [3.916803, 7.231772, 16.657819], [1.962127, 8.950322, 17.268816], [1.963217, 6.286218, 18.228467], [3.918205, 8.087782, 19.146506], [0.010571, 5.459971, 19.993841], [3.886569, 6.109202, 0.858611], [5.841557, 7.910766, 1.77665], [5.842647, 5.246661, 2.736301], [3.887971, 6.965212, 3.347298], [3.893347, 4.340485, 4.568064], [3.906136, 7.134591, 14.203869], [5.860542, 8.85117, 13.620165], [1.951061, 6.184844, 12.638717], [3.903872, 7.979407, 11.7161], [3.903261, 5.348656, 10.899016], [1.948337, 7.098492, 10.002558], [3.901514, 8.848328, 9.1061], [3.900902, 6.217576, 8.289016], [5.853713, 8.01214, 7.3664], [1.944232, 5.345814, 6.384951], [3.898638, 7.062393, 5.801248], [3.911428, 1.117722, 15.437052], [5.870853, 2.862383, 16.657819], [3.916177, 4.580934, 17.268816], [3.917267, 1.916829, 18.228467], [5.872255, 3.718393, 19.146506], [1.964621, 1.090583, 19.993841], [5.840619, 1.739813, 0.858611], [-0.020593, 3.541377, 1.77665], [-0.019503, 0.877273, 2.736301], [5.842021, 2.595823, 3.347298], [5.847397, 8.709873, 4.568064], [5.860186, 2.765202, 14.203869], [-0.001608, 4.481781, 13.620165], [3.905111, 1.815455, 12.638717], [5.857922, 3.610019, 11.7161], [5.857311, 0.979267, 10.899016], [3.902387, 2.729103, 10.002558], [5.855564, 4.47894, 9.1061], [5.854952, 1.848188, 8.289016], [-0.008437, 3.642751, 7.3664], [3.898282, 0.976425, 6.384951], [5.852688, 2.693004, 5.801248], [5.865478, 5.48711, 15.437052], [0.008703, 7.231772, 16.657819], [5.870227, 8.950322, 17.268816], [5.871317, 6.286218, 18.228467], [0.010105, 8.087782, 19.146506], [3.918671, 5.459971, 19.993841], [-0.021531, 6.109202, 0.858611], [1.933457, 7.910766, 1.77665], [1.934547, 5.246661, 2.736301], [-0.020129, 6.965212, 3.347298], [-0.014753, 4.340485, 4.568064], [-0.001964, 7.134591, 14.203869], [1.952442, 8.85117, 13.620165], [5.859161, 6.184844, 12.638717], [-0.004228, 7.979407, 11.7161], [-0.004839, 5.348656, 10.899016], [5.856437, 7.098492, 10.002558], [-0.006586, 8.848328, 9.1061], [-0.007198, 6.217576, 8.289016], [1.945613, 8.01214, 7.3664], [5.852332, 5.345814, 6.384951], [-0.009462, 7.062393, 5.801248]]}}, {"cell": "Σ5(210) tilt boundary with one H", "site": "interstitial, 3 neighbours at 1.81–1.82 Å and the next at 2.53", "energy_from_the_grain_eV": -0.282, "k_mesh": [4, 4, 2], "energy_eV": -614752.3840918877, "stress_GPa": [[2.1732, -0.0019, 0.0575], [-0.0019, 1.9235, 0.002], [0.0575, 0.002, -0.5793]], "total_site_moment_bohr_magnetons": 0.0, "start_made_by": "relaxation in the learned potential PET-OMat", "start_angstrom": {"symbols": ["Pd", "Pd", "Pd", "Pd", "Pd", "Pd", "Pd", "Pd", "Pd", "Pd", "Pd", "Pd", "Pd", "Pd", "Pd", "Pd", "Pd", "Pd", "Pd", "Pd", "Pd", "Pd", "Pd", "Pd", "Pd", "Pd", "Pd", "Pd", "Pd", "Pd", "Pd", "Pd", "Pd", "Pd", "Pd", "Pd", "Pd", "Pd", "Pd", "Pd", "Pd", "Pd", "Pd", "Pd", "Pd", "Pd", "Pd", "Pd", "Pd", "Pd", "Pd", "Pd", "Pd", "Pd", "Pd", "Pd", "Pd", "Pd", "Pd", "Pd", "Pd", "Pd", "Pd", "Pd", "Pd", "Pd", "Pd", "Pd", "Pd", "Pd", "Pd", "Pd", "Pd", "Pd", "Pd", "Pd", "Pd", "Pd", "Pd", "Pd", "Pd", "Pd", "Pd", "Pd", "Pd", "Pd", "Pd", "Pd", "H"], "cell": [[7.8162, 0.0, 0.0], [0.0, 8.738777, 0.0], [-1.921483, 1.092347, 19.982565]], "positions": [[-0.048788, 1.150835, 15.442379], [1.952354, 2.880283, 16.666539], [0.004103, 4.58189, 17.286469], [0.007315, 1.915121, 18.241444], [1.960493, 3.716193, 19.15965], [5.869049, 1.084821, 20.003713], [1.932458, 1.734806, 0.869239], [3.884054, 3.538419, 1.789133], [3.884836, 0.875357, 2.746336], [1.928263, 2.593115, 3.355355], [1.934167, 8.719371, 4.573176], [1.940104, 2.806667, 14.210562], [3.901348, 4.498445, 13.607001], [-0.003888, 1.836859, 12.638321], [1.946413, 3.62978, 11.715542], [1.946382, 0.993983, 10.913155], [-0.006236, 2.747106, 10.004604], [1.944138, 4.499467, 9.105682], [1.943406, 1.867616, 8.292383], [3.895618, 3.663914, 7.370171], [-0.013584, 0.99796, 6.389807], [1.940182, 2.713175, 5.806739], [1.952911, 5.502586, 15.441669], [3.93813, 7.210935, 16.667908], [1.951173, 8.942661, 17.221278], [1.958041, 6.287035, 18.233787], [3.910768, 8.083172, 19.152753], [0.008403, 5.457083, 20.007688], [3.883439, 6.104452, 0.868634], [5.834636, 7.906632, 1.782488], [5.838641, 5.2451, 2.745531], [3.883762, 6.96312, 3.355399], [3.889705, 4.348419, 4.573997], [3.924008, 7.13412, 14.209193], [5.858515, 8.872304, 13.605259], [1.946951, 6.209634, 12.643917], [3.897245, 7.998821, 11.724374], [3.898437, 5.369622, 10.896267], [1.945505, 7.118007, 10.006042], [3.895893, 8.867652, 9.112567], [3.896454, 6.238275, 8.290521], [5.850181, 8.034472, 7.371599], [1.940657, 5.367933, 6.383418], [3.894915, 7.085449, 5.806545], [3.948731, 1.141251, 15.442791], [5.868142, 2.8646, 16.670572], [3.911945, 4.57583, 17.286307], [3.909212, 1.914676, 18.23843], [5.867856, 3.711347, 19.163275], [1.961276, 1.082279, 19.99102], [5.833204, 1.73459, 0.8692], [-0.024889, 3.538759, 1.786817], [-0.023431, 0.873978, 2.738194], [5.839948, 2.592825, 3.356648], [5.844635, 8.719553, 4.573397], [5.859171, 2.794462, 14.201741], [-0.004429, 4.505878, 13.606435], [3.897559, 1.837591, 12.642191], [5.853724, 3.627026, 11.710523], [5.853766, 0.996416, 10.901536], [3.896098, 2.746914, 10.004999], [5.85206, 4.499278, 9.105807], [5.851381, 1.867409, 8.295695], [-0.011913, 3.664313, 7.370099], [3.894308, 0.997941, 6.389034], [5.848429, 2.713319, 5.809059], [5.860547, 5.469683, 15.441682], [-0.019194, 7.217864, 16.663974], [5.867976, 8.948828, 17.29512], [5.868615, 6.277196, 18.250831], [0.012677, 8.082942, 19.152292], [3.913871, 5.457416, 20.006445], [-0.024995, 6.106588, 0.871637], [1.932656, 7.906767, 1.782187], [1.930683, 5.244944, 2.745494], [-0.023757, 6.965342, 3.354522], [-0.019105, 4.34994, 4.573838], [-0.025874, 7.140929, 14.211469], [1.94344, 8.866574, 13.680121], [5.856281, 6.200851, 12.62966], [-0.001962, 7.998187, 11.724564], [-0.007055, 5.369364, 10.895423], [5.852921, 7.118853, 10.001919], [-0.007586, 8.86764, 9.113104], [-0.009878, 6.238484, 8.290724], [1.941719, 8.033217, 7.370653], [5.848175, 5.367845, 6.385305], [-0.014335, 7.084623, 5.806321], [2.313475, 0.328848, 15.446403]]}, "relaxed_by_dft_angstrom": {"symbols": ["Pd", "Pd", "Pd", "Pd", "Pd", "Pd", "Pd", "Pd", "Pd", "Pd", "Pd", "Pd", "Pd", "Pd", "Pd", "Pd", "Pd", "Pd", "Pd", "Pd", "Pd", "Pd", "Pd", "Pd", "Pd", "Pd", "Pd", "Pd", "Pd", "Pd", "Pd", "Pd", "Pd", "Pd", "Pd", "Pd", "Pd", "Pd", "Pd", "Pd", "Pd", "Pd", "Pd", "Pd", "Pd", "Pd", "Pd", "Pd", "Pd", "Pd", "Pd", "Pd", "Pd", "Pd", "Pd", "Pd", "Pd", "Pd", "Pd", "Pd", "Pd", "Pd", "Pd", "Pd", "Pd", "Pd", "Pd", "Pd", "Pd", "Pd", "Pd", "Pd", "Pd", "Pd", "Pd", "Pd", "Pd", "Pd", "Pd", "Pd", "Pd", "Pd", "Pd", "Pd", "Pd", "Pd", "Pd", "Pd", "H"], "cell": [[7.8162, 0.0, 0.0], [0.0, 8.738777, 0.0], [-1.921483, 1.092347, 19.982565]], "positions": [[-0.050579, 1.152496, 15.444361], [1.949354, 2.882701, 16.665656], [0.003211, 4.582086, 17.285635], [0.004893, 1.913089, 18.241815], [1.95973, 3.714256, 19.158858], [5.868513, 1.084341, 20.006747], [1.932331, 1.733391, 0.868826], [3.884031, 3.537933, 1.789279], [3.884961, 0.872807, 2.753689], [1.92863, 2.590721, 3.353933], [1.934933, 8.718416, 4.571602], [1.936423, 2.809704, 14.203817], [3.900766, 4.497704, 13.619651], [-0.006941, 1.830003, 12.636653], [1.945592, 3.622657, 11.710971], [1.946161, 0.984992, 10.915864], [-0.006237, 2.746978, 10.00508], [1.943753, 4.507771, 9.101683], [1.943801, 1.874837, 8.294835], [3.896138, 3.670218, 7.372527], [-0.012414, 1.001335, 6.378459], [1.942208, 2.717057, 5.810109], [1.947756, 5.503703, 15.443445], [3.935579, 7.211725, 16.667741], [1.951148, 8.944277, 17.228409], [1.958248, 6.285197, 18.234953], [3.911638, 8.082107, 19.154368], [0.007673, 5.455988, 20.008724], [3.88335, 6.103366, 0.868631], [5.834269, 7.906407, 1.783995], [5.838793, 5.242438, 2.752314], [3.883781, 6.959449, 3.355275], [3.891192, 4.347564, 4.572909], [3.921058, 7.134871, 14.203292], [5.857243, 8.870193, 13.611311], [1.946147, 6.203075, 12.64225], [3.897183, 7.991114, 11.717844], [3.897263, 5.361333, 10.89925], [1.94531, 7.117453, 10.005222], [3.895594, 8.876295, 9.10802], [3.895928, 6.245778, 8.292702], [5.850999, 8.041095, 7.372939], [1.941466, 5.370952, 6.37259], [3.896421, 7.089295, 5.811143], [3.944574, 1.155591, 15.443919], [5.868376, 2.865512, 16.671921], [3.910613, 4.575195, 17.280754], [3.909772, 1.914056, 18.239433], [5.866712, 3.712339, 19.162912], [1.960428, 1.079727, 19.992309], [5.831749, 1.733277, 0.869161], [-0.025421, 3.5366, 1.786811], [-0.023239, 0.871618, 2.745081], [5.838873, 2.589762, 3.35615], [5.846225, 8.718093, 4.572442], [5.859966, 2.793549, 14.196593], [-0.006163, 4.506264, 13.614509], [3.898142, 1.832306, 12.64046], [5.852326, 3.62188, 11.706317], [5.853142, 0.98748, 10.90211], [3.894998, 2.746756, 10.005031], [5.851943, 4.507819, 9.102451], [5.851539, 1.875357, 8.298713], [-0.010856, 3.670379, 7.372314], [3.895632, 1.001348, 6.37663], [5.850456, 2.717616, 5.81383], [5.863221, 5.461973, 15.442431], [-0.016051, 7.220366, 16.665158], [5.866851, 8.947322, 17.295049], [5.867336, 6.276833, 18.248916], [0.010889, 8.08171, 19.154236], [3.912664, 5.455852, 20.006614], [-0.025956, 6.104682, 0.872613], [1.933248, 7.906012, 1.783401], [1.930739, 5.242526, 2.751402], [-0.024005, 6.96164, 3.354064], [-0.017979, 4.347413, 4.572432], [-0.024564, 7.143467, 14.205424], [1.943294, 8.868251, 13.681751], [5.854786, 6.195898, 12.629601], [-0.002929, 7.990809, 11.718132], [-0.007533, 5.361575, 10.897636], [5.852526, 7.117666, 10.000623], [-0.006864, 8.876257, 9.109107], [-0.009237, 6.246293, 8.292799], [1.942578, 8.040415, 7.371377], [5.849499, 5.370965, 6.373896], [-0.012264, 7.088583, 5.810498], [2.339302, 0.327625, 15.451309]]}}, {"cell": "Σ5(210) tilt boundary with one H", "site": "interstitial, 5 neighbours at 1.75–2.09 Å and the next at 2.56", "energy_from_the_grain_eV": -0.161, "k_mesh": [4, 4, 2], "energy_eV": -614752.2618631228, "stress_GPa": [[2.1122, -0.0072, 0.0549], [-0.0072, 1.8541, -0.0825], [0.0549, -0.0825, -0.7222]], "total_site_moment_bohr_magnetons": 0.0, "start_made_by": "relaxation in the learned potential PET-OMat", "start_angstrom": {"symbols": ["Pd", "Pd", "Pd", "Pd", "Pd", "Pd", "Pd", "Pd", "Pd", "Pd", "Pd", "Pd", "Pd", "Pd", "Pd", "Pd", "Pd", "Pd", "Pd", "Pd", "Pd", "Pd", "Pd", "Pd", "Pd", "Pd", "Pd", "Pd", "Pd", "Pd", "Pd", "Pd", "Pd", "Pd", "Pd", "Pd", "Pd", "Pd", "Pd", "Pd", "Pd", "Pd", "Pd", "Pd", "Pd", "Pd", "Pd", "Pd", "Pd", "Pd", "Pd", "Pd", "Pd", "Pd", "Pd", "Pd", "Pd", "Pd", "Pd", "Pd", "Pd", "Pd", "Pd", "Pd", "Pd", "Pd", "Pd", "Pd", "Pd", "Pd", "Pd", "Pd", "Pd", "Pd", "Pd", "Pd", "Pd", "Pd", "Pd", "Pd", "Pd", "Pd", "Pd", "Pd", "Pd", "Pd", "Pd", "Pd", "H"], "cell": [[7.8162, 0.0, 0.0], [0.0, 8.738777, 0.0], [-1.921483, 1.092347, 19.982565]], "positions": [[0.003286, 1.116201, 15.444047], [1.964466, 2.839125, 16.664169], [0.009265, 4.557141, 17.270061], [0.010989, 1.891199, 18.233464], [1.965979, 3.691574, 19.14842], [5.875187, 1.064248, 19.996929], [1.935745, 1.712652, 0.861764], [3.889146, 3.509024, 1.777225], [3.890725, 0.850589, 2.737864], [1.928991, 2.560848, 3.351685], [1.938505, 8.71078, 4.573406], [1.95071, 2.785157, 14.211876], [3.90586, 4.5033, 13.628795], [-0.003814, 1.840572, 12.650274], [1.949882, 3.637305, 11.729708], [1.949775, 1.010447, 10.912657], [-0.006003, 2.760622, 10.017906], [1.942866, 4.513043, 9.125335], [1.946922, 1.88423, 8.305799], [3.899206, 3.665079, 7.382759], [-0.010245, 1.001405, 6.405249], [1.919046, 2.704344, 5.8074], [1.958251, 5.486508, 15.444718], [3.918799, 7.20952, 16.667287], [1.963279, 8.926506, 17.271184], [1.964807, 6.260923, 18.234329], [3.920311, 8.062967, 19.153127], [0.012771, 5.433445, 19.995194], [3.889161, 6.081153, 0.860715], [5.843877, 7.882213, 1.782451], [5.844961, 5.217538, 2.732952], [3.889746, 6.936253, 3.345658], [3.893098, 4.285622, 4.539625], [3.904987, 7.154374, 14.213636], [5.859774, 8.872225, 13.62768], [1.949764, 6.20925, 12.650941], [3.903379, 8.006353, 11.729365], [3.903108, 5.37849, 10.913705], [1.947012, 7.131854, 10.01917], [3.901295, 8.885411, 9.121378], [3.900606, 6.260438, 8.317784], [5.857158, 8.052983, 7.383675], [1.926371, 5.376717, 6.39035], [3.895758, 7.129557, 5.807258], [3.912044, 1.115253, 15.444137], [5.871593, 2.840164, 16.666715], [3.917333, 4.557331, 17.271175], [3.918303, 1.891002, 18.234011], [5.874726, 3.692397, 19.152562], [1.966882, 1.063946, 19.998229], [5.84201, 1.712835, 0.861475], [-0.018518, 3.514132, 1.779216], [-0.017824, 0.841926, 2.730351], [5.85115, 2.561088, 3.351196], [5.848924, 8.711082, 4.573849], [5.858841, 2.784803, 14.213553], [-0.002495, 4.50329, 13.630034], [3.904607, 1.839479, 12.651103], [5.857458, 3.63723, 11.730587], [5.856363, 1.010163, 10.912423], [3.902593, 2.763655, 10.016778], [5.859733, 4.512991, 9.12566], [5.854435, 1.883818, 8.305498], [-0.009404, 3.677457, 7.383045], [3.897446, 1.021975, 6.392366], [5.875036, 2.703744, 5.806887], [5.865205, 5.486759, 15.444821], [0.009151, 7.209339, 16.668436], [5.871527, 8.927565, 17.271795], [5.872548, 6.260666, 18.23504], [0.012228, 8.063065, 19.15358], [3.921156, 5.433124, 19.995761], [-0.019607, 6.084177, 0.862921], [1.934956, 7.881922, 1.782492], [1.935339, 5.217097, 2.731841], [-0.018121, 6.931415, 3.357177], [-0.014176, 4.329217, 4.568638], [-0.002992, 7.154724, 14.21531], [1.952009, 8.872444, 13.629417], [5.859318, 6.209429, 12.650865], [-0.004148, 8.007487, 11.732], [-0.005057, 5.380138, 10.913141], [5.857666, 7.131929, 10.01919], [-0.006665, 8.881163, 9.127858], [-0.007846, 6.252794, 8.300208], [1.940761, 8.053388, 7.384285], [5.867748, 5.37708, 6.389291], [-0.010488, 7.105461, 5.807797], [3.909528, 5.210849, 6.069867]]}, "relaxed_by_dft_angstrom": {"symbols": ["Pd", "Pd", "Pd", "Pd", "Pd", "Pd", "Pd", "Pd", "Pd", "Pd", "Pd", "Pd", "Pd", "Pd", "Pd", "Pd", "Pd", "Pd", "Pd", "Pd", "Pd", "Pd", "Pd", "Pd", "Pd", "Pd", "Pd", "Pd", "Pd", "Pd", "Pd", "Pd", "Pd", "Pd", "Pd", "Pd", "Pd", "Pd", "Pd", "Pd", "Pd", "Pd", "Pd", "Pd", "Pd", "Pd", "Pd", "Pd", "Pd", "Pd", "Pd", "Pd", "Pd", "Pd", "Pd", "Pd", "Pd", "Pd", "Pd", "Pd", "Pd", "Pd", "Pd", "Pd", "Pd", "Pd", "Pd", "Pd", "Pd", "Pd", "Pd", "Pd", "Pd", "Pd", "Pd", "Pd", "Pd", "Pd", "Pd", "Pd", "Pd", "Pd", "Pd", "Pd", "Pd", "Pd", "Pd", "Pd", "H"], "cell": [[7.8162, 0.0, 0.0], [0.0, 8.738777, 0.0], [-1.921483, 1.092347, 19.982565]], "positions": [[0.002467, 1.11582, 15.44554], [1.963707, 2.83834, 16.66484], [0.00871, 4.555882, 17.263846], [0.010893, 1.88893, 18.233757], [1.965528, 3.6894, 19.147109], [5.874073, 1.062121, 19.997776], [1.934672, 1.710245, 0.860909], [3.889258, 3.506915, 1.774009], [3.890356, 0.84876, 2.748077], [1.924041, 2.559877, 3.346108], [1.935976, 8.715832, 4.572446], [1.951154, 2.784874, 14.208272], [3.905524, 4.502218, 13.64344], [-0.004321, 1.835334, 12.65051], [1.949264, 3.631249, 11.728486], [1.949026, 1.004232, 10.916499], [-0.006093, 2.763522, 10.018849], [1.942887, 4.524164, 9.125435], [1.948194, 1.894063, 8.309379], [3.899704, 3.675387, 7.382664], [-0.009095, 1.002272, 6.400966], [1.921744, 2.704484, 5.810072], [1.95699, 5.486695, 15.44756], [3.918105, 7.209948, 16.669034], [1.963183, 8.925678, 17.267828], [1.964552, 6.258461, 18.233756], [3.918428, 8.062219, 19.15431], [0.011909, 5.431328, 19.992403], [3.888102, 6.080914, 0.86224], [5.84106, 7.88175, 1.78672], [5.847005, 5.214895, 2.726709], [3.889051, 6.930147, 3.354179], [3.893094, 4.26961, 4.523433], [3.904631, 7.155402, 14.210759], [5.858919, 8.871757, 13.639849], [1.949452, 6.203736, 12.653124], [3.903057, 8.001337, 11.727895], [3.902652, 5.371907, 10.922004], [1.946092, 7.134296, 10.022229], [3.901434, 8.895784, 9.119238], [3.900816, 6.26758, 8.327472], [5.859989, 8.059052, 7.390303], [1.926364, 5.376538, 6.388827], [3.899006, 7.133035, 5.822638], [3.91154, 1.115659, 15.445908], [5.872313, 2.838126, 16.666799], [3.917294, 4.555653, 17.263753], [3.917912, 1.888978, 18.233646], [5.873566, 3.69006, 19.149434], [1.9661, 1.062975, 20.00014], [5.841461, 1.710218, 0.860914], [-0.019215, 3.513233, 1.772698], [-0.017741, 0.837631, 2.734548], [5.85516, 2.559752, 3.346256], [5.854286, 8.715655, 4.57244], [5.858157, 2.784988, 14.209342], [-0.002828, 4.501808, 13.643561], [3.904266, 1.835578, 12.648933], [5.856673, 3.631351, 11.728617], [5.85611, 1.004156, 10.916328], [3.901975, 2.76686, 10.014898], [5.859904, 4.523988, 9.125627], [5.8539, 1.894211, 8.309182], [-0.007939, 3.679146, 7.386121], [3.898985, 1.02166, 6.388306], [5.876845, 2.704422, 5.809936], [5.865165, 5.487201, 15.447626], [0.009925, 7.210386, 16.669928], [5.870992, 8.92562, 17.268332], [5.872399, 6.25947, 18.234588], [0.012612, 8.062286, 19.154801], [3.92007, 5.431412, 19.992535], [-0.020255, 6.085754, 0.861983], [1.936963, 7.881826, 1.786753], [1.932672, 5.214737, 2.725433], [-0.018943, 6.925377, 3.358962], [-0.012779, 4.328484, 4.563742], [-0.003336, 7.155387, 14.211997], [1.951898, 8.871941, 13.639759], [5.858668, 6.203729, 12.653156], [-0.005152, 8.001205, 11.730514], [-0.005566, 5.372829, 10.920444], [5.857867, 7.134068, 10.021959], [-0.006805, 8.89377, 9.127804], [-0.006944, 6.260678, 8.307543], [1.939962, 8.05906, 7.390565], [5.87211, 5.376379, 6.389331], [-0.008337, 7.107803, 5.814092], [3.912565, 5.228676, 5.990824]]}}, {"cell": "Σ5(210) tilt boundary with one H", "site": "interstitial, 5 neighbours at 1.81–2.03 Å and the next at 3.02", "energy_from_the_grain_eV": -0.152, "k_mesh": [4, 4, 2], "energy_eV": -614752.2525954616, "stress_GPa": [[2.1127, -0.0075, 0.0557], [-0.0075, 1.9627, -0.0427], [0.0557, -0.0427, -0.7045]], "total_site_moment_bohr_magnetons": 0.0, "start_made_by": "relaxation in the learned potential PET-OMat", "start_angstrom": {"symbols": ["Pd", "Pd", "Pd", "Pd", "Pd", "Pd", "Pd", "Pd", "Pd", "Pd", "Pd", "Pd", "Pd", "Pd", "Pd", "Pd", "Pd", "Pd", "Pd", "Pd", "Pd", "Pd", "Pd", "Pd", "Pd", "Pd", "Pd", "Pd", "Pd", "Pd", "Pd", "Pd", "Pd", "Pd", "Pd", "Pd", "Pd", "Pd", "Pd", "Pd", "Pd", "Pd", "Pd", "Pd", "Pd", "Pd", "Pd", "Pd", "Pd", "Pd", "Pd", "Pd", "Pd", "Pd", "Pd", "Pd", "Pd", "Pd", "Pd", "Pd", "Pd", "Pd", "Pd", "Pd", "Pd", "Pd", "Pd", "Pd", "Pd", "Pd", "Pd", "Pd", "Pd", "Pd", "Pd", "Pd", "Pd", "Pd", "Pd", "Pd", "Pd", "Pd", "Pd", "Pd", "Pd", "Pd", "Pd", "Pd", "H"], "cell": [[7.8162, 0.0, 0.0], [0.0, 8.738777, 0.0], [-1.921483, 1.092347, 19.982565]], "positions": [[0.003124, 1.117097, 15.441214], [1.96369, 2.850287, 16.662791], [0.008579, 4.567777, 17.269768], [0.010909, 1.901154, 18.229107], [1.965463, 3.704486, 19.147541], [5.87453, 1.074135, 19.990744], [1.934828, 1.722156, 0.853616], [3.888376, 3.521626, 1.778555], [3.889417, 0.865448, 2.739258], [1.919328, 2.571902, 3.335429], [1.931427, 8.697093, 4.568802], [1.950458, 2.776186, 14.210786], [3.905699, 4.494688, 13.630358], [-0.003646, 1.830894, 12.647172], [1.949812, 3.626757, 11.728612], [1.9501, 0.999011, 10.908773], [-0.005646, 2.750071, 10.016536], [1.946177, 4.502891, 9.127629], [1.940451, 1.868571, 8.301606], [3.89875, 3.67205, 7.396475], [-0.00972, 0.986543, 6.400289], [1.913437, 2.70755, 5.798012], [1.957355, 5.488485, 15.443351], [3.918236, 7.218611, 16.664559], [1.962821, 8.936286, 17.267815], [1.964045, 6.272163, 18.232878], [3.917865, 8.073705, 19.150879], [0.012651, 5.445833, 19.995316], [3.888248, 6.093292, 0.863199], [5.840532, 7.894169, 1.780419], [5.84198, 5.23089, 2.733306], [3.889234, 6.949905, 3.352989], [3.892772, 4.332672, 4.566237], [3.904981, 7.147558, 14.211083], [5.860026, 8.864074, 13.624993], [1.950709, 6.2005, 12.648471], [3.903666, 7.996878, 11.726008], [3.903188, 5.368194, 10.913265], [1.949301, 7.121129, 10.013904], [3.901493, 8.875538, 9.114816], [3.900977, 6.241197, 8.304678], [5.847935, 8.031575, 7.376999], [1.932347, 5.371374, 6.402106], [3.897591, 7.067192, 5.808027], [3.911379, 1.116894, 15.441509], [5.871408, 2.849519, 16.663259], [3.917095, 4.567842, 17.270244], [3.917288, 1.901064, 18.229364], [5.874069, 3.703675, 19.147461], [1.966256, 1.074854, 19.994302], [5.841703, 1.722278, 0.853093], [-0.019012, 3.531139, 1.77111], [-0.018136, 0.849412, 2.72439], [5.859309, 2.571926, 3.334253], [5.855406, 8.69794, 4.568974], [5.859143, 2.776165, 14.21106], [-0.002418, 4.494884, 13.630078], [3.904484, 1.830099, 12.649099], [5.857603, 3.626746, 11.72866], [5.856242, 0.998916, 10.908707], [3.902429, 2.749133, 10.015861], [5.856893, 4.50261, 9.127192], [5.860924, 1.868542, 8.301757], [-0.00887, 3.66658, 7.385668], [3.896876, 0.985422, 6.373053], [5.881575, 2.707159, 5.797841], [5.865316, 5.488274, 15.443553], [0.008761, 7.218707, 16.664461], [5.870984, 8.936685, 17.268902], [5.872222, 6.272574, 18.234173], [0.01343, 8.073748, 19.150844], [3.919999, 5.445529, 19.995503], [-0.020049, 6.099156, 0.86074], [1.936774, 7.8935, 1.780375], [1.937177, 5.230887, 2.733679], [-0.019174, 6.94095, 3.355114], [-0.014841, 4.340189, 4.573312], [-0.00323, 7.147204, 14.210798], [1.951501, 8.864079, 13.625768], [5.85827, 6.200516, 12.648389], [-0.004296, 7.997777, 11.725734], [-0.005011, 5.369898, 10.914746], [5.855648, 7.121127, 10.013736], [-0.0065, 8.867092, 9.116972], [-0.007387, 6.239848, 8.304409], [1.950907, 8.030898, 7.377529], [5.86363, 5.37177, 6.402192], [-0.010172, 7.084314, 5.810156], [3.914242, 2.841049, 5.653849]]}, "relaxed_by_dft_angstrom": {"symbols": ["Pd", "Pd", "Pd", "Pd", "Pd", "Pd", "Pd", "Pd", "Pd", "Pd", "Pd", "Pd", "Pd", "Pd", "Pd", "Pd", "Pd", "Pd", "Pd", "Pd", "Pd", "Pd", "Pd", "Pd", "Pd", "Pd", "Pd", "Pd", "Pd", "Pd", "Pd", "Pd", "Pd", "Pd", "Pd", "Pd", "Pd", "Pd", "Pd", "Pd", "Pd", "Pd", "Pd", "Pd", "Pd", "Pd", "Pd", "Pd", "Pd", "Pd", "Pd", "Pd", "Pd", "Pd", "Pd", "Pd", "Pd", "Pd", "Pd", "Pd", "Pd", "Pd", "Pd", "Pd", "Pd", "Pd", "Pd", "Pd", "Pd", "Pd", "Pd", "Pd", "Pd", "Pd", "Pd", "Pd", "Pd", "Pd", "Pd", "Pd", "Pd", "Pd", "Pd", "Pd", "Pd", "Pd", "Pd", "Pd", "H"], "cell": [[7.8162, 0.0, 0.0], [0.0, 8.738777, 0.0], [-1.921483, 1.092347, 19.982565]], "positions": [[0.002733, 1.116474, 15.443171], [1.963328, 2.851249, 16.664686], [0.008084, 4.567283, 17.264478], [0.01014, 1.899781, 18.228719], [1.964902, 3.703328, 19.148665], [5.873729, 1.073329, 19.99108], [1.933405, 1.720588, 0.854729], [3.888633, 3.521024, 1.779892], [3.889922, 0.862319, 2.740811], [1.918758, 2.57161, 3.337463], [1.934433, 8.689878, 4.565462], [1.950328, 2.775113, 14.207869], [3.905335, 4.492581, 13.643865], [-0.003884, 1.824197, 12.647909], [1.948776, 3.619417, 11.727154], [1.949795, 0.990536, 10.914297], [-0.005915, 2.750534, 10.018729], [1.946053, 4.512137, 9.126964], [1.940769, 1.874981, 8.307356], [3.899953, 3.674753, 7.397719], [-0.008522, 0.985574, 6.391966], [1.913939, 2.709292, 5.806656], [1.956826, 5.488323, 15.444969], [3.917353, 7.219278, 16.664327], [1.962666, 8.935991, 17.263903], [1.96369, 6.269702, 18.231639], [3.917146, 8.072632, 19.149011], [0.011865, 5.443777, 19.994357], [3.887674, 6.092019, 0.86161], [5.840485, 7.893251, 1.778999], [5.845386, 5.231071, 2.730476], [3.889157, 6.945058, 3.352059], [3.894115, 4.338291, 4.559565], [3.904736, 7.146811, 14.20653], [5.859167, 8.86242, 13.637794], [1.950738, 6.194032, 12.647976], [3.903109, 7.990586, 11.723033], [3.902712, 5.359035, 10.918277], [1.948908, 7.122417, 10.014764], [3.901573, 8.885474, 9.111223], [3.901371, 6.249237, 8.310883], [5.849505, 8.035646, 7.379279], [1.932651, 5.373229, 6.396624], [3.899728, 7.066538, 5.813953], [3.91064, 1.117462, 15.443403], [5.87166, 2.85048, 16.663733], [3.916915, 4.56715, 17.265011], [3.917647, 1.899933, 18.228789], [5.873207, 3.702372, 19.146807], [1.965435, 1.074247, 19.993371], [5.841759, 1.72054, 0.854352], [-0.019181, 3.529478, 1.770505], [-0.018076, 0.849134, 2.731956], [5.859928, 2.571561, 3.336801], [5.855414, 8.689446, 4.565552], [5.859144, 2.775463, 14.207217], [-0.0026, 4.492942, 13.643321], [3.903954, 1.825011, 12.6486], [5.857393, 3.619378, 11.726857], [5.855567, 0.990581, 10.9144], [3.902044, 2.750673, 10.015371], [5.857134, 4.511931, 9.126727], [5.861587, 1.874946, 8.307447], [-0.007844, 3.671796, 7.389286], [3.898327, 0.98685, 6.361164], [5.885039, 2.708778, 5.806343], [5.864633, 5.488695, 15.445139], [0.009598, 7.219672, 16.66399], [5.870418, 8.936009, 17.262957], [5.872224, 6.270873, 18.232289], [0.012854, 8.072615, 19.14902], [3.919288, 5.443797, 19.99429], [-0.02051, 6.098512, 0.857486], [1.936983, 7.893085, 1.778985], [1.934513, 5.231247, 2.730779], [-0.019074, 6.941316, 3.35291], [-0.012906, 4.346366, 4.568493], [-0.003519, 7.146297, 14.205943], [1.951461, 8.862163, 13.637615], [5.857429, 6.194001, 12.647894], [-0.005079, 7.990976, 11.722764], [-0.005396, 5.361833, 10.919817], [5.855385, 7.122372, 10.014698], [-0.00657, 8.876791, 9.115316], [-0.007026, 6.247508, 8.309461], [1.951031, 8.035205, 7.37962], [5.866043, 5.373249, 6.396141], [-0.008255, 7.085138, 5.813897], [3.909469, 2.879502, 5.622831]]}}, {"cell": "Σ5(210) tilt boundary with one H", "site": "in place of one Pd, 0.9 Å from site 1, 3 neighbours at 1.78–1.80 Å and the next at 2.45", "energy_from_the_grain_eV": -0.058, "k_mesh": [4, 4, 2], "energy_eV": -607766.3267902561, "stress_GPa": [[3.5224, 0.0005, 0.058], [0.0005, 3.4304, -0.1275], [0.058, -0.1275, 1.6528]], "total_site_moment_bohr_magnetons": 0.0, "start_made_by": "relaxation in the learned potential PET-OMat", "start_angstrom": {"symbols": ["Pd", "Pd", "Pd", "Pd", "Pd", "Pd", "Pd", "Pd", "Pd", "Pd", "Pd", "Pd", "Pd", "Pd", "Pd", "Pd", "Pd", "Pd", "Pd", "Pd", "Pd", "Pd", "Pd", "Pd", "Pd", "Pd", "Pd", "Pd", "Pd", "Pd", "Pd", "Pd", "Pd", "Pd", "Pd", "Pd", "Pd", "Pd", "Pd", "Pd", "Pd", "Pd", "Pd", "H", "Pd", "Pd", "Pd", "Pd", "Pd", "Pd", "Pd", "Pd", "Pd", "Pd", "Pd", "Pd", "Pd", "Pd", "Pd", "Pd", "Pd", "Pd", "Pd", "Pd", "Pd", "Pd", "Pd", "Pd", "Pd", "Pd", "Pd", "Pd", "Pd", "Pd", "Pd", "Pd", "Pd", "Pd", "Pd", "Pd", "Pd", "Pd", "Pd", "Pd", "Pd", "Pd", "Pd", "Pd"], "cell": [[7.8162, 0.0, 0.0], [0.0, 8.738777, 0.0], [-1.921483, 1.092347, 19.982565]], "positions": [[0.001288, 1.142664, 15.43843], [1.962276, 2.742902, 16.660706], [0.008995, 4.459239, 17.298826], [0.010976, 1.770269, 18.251441], [1.964948, 3.561283, 19.167483], [5.87457, 0.912883, 20.037348], [1.932752, 1.549315, 0.895513], [3.88894, 3.315602, 1.786926], [3.88923, 0.677267, 2.833087], [1.903531, 2.379504, 3.401196], [1.919336, 8.610651, 4.616041], [1.949709, 2.938459, 14.198874], [3.905824, 4.654905, 13.584769], [-0.00433, 1.992073, 12.621284], [1.950897, 3.783899, 11.682218], [1.946898, 1.146486, 10.885203], [-0.006518, 2.919199, 9.952692], [1.971594, 4.669602, 9.012968], [1.943247, 1.982291, 8.27736], [3.898955, 3.773461, 7.329488], [-0.011957, 1.078885, 6.368589], [1.890303, 2.864437, 5.842631], [1.958127, 5.512524, 15.461089], [3.916697, 7.112106, 16.711172], [1.962444, 8.825637, 17.283813], [1.962805, 6.159816, 18.30412], [3.901311, 7.942059, 19.229154], [0.018821, 5.310266, 20.060752], [3.888408, 5.955504, 1.031919], [5.77584, 7.715268, 1.899652], [5.803154, 5.085596, 2.82262], [3.890374, 6.809917, 3.865844], [3.892077, 3.997411, 4.464373], [3.905006, 7.292379, 14.244528], [5.861126, 9.017847, 13.60248], [1.955484, 6.354306, 12.637537], [3.903106, 8.143487, 11.729859], [3.902728, 5.51985, 10.84486], [1.979385, 7.269161, 9.979229], [3.901357, 9.011864, 9.074508], [3.900226, 6.402698, 8.136165], [5.78587, 8.136656, 7.3152], [2.231649, 5.658701, 5.998166], [3.895867, 6.15885, 5.5258], [3.913886, 1.143321, 15.438753], [5.870505, 2.744443, 16.669231], [3.916116, 4.458847, 17.299556], [3.916111, 1.770126, 18.251318], [5.873683, 3.564499, 19.182784], [1.965709, 0.930907, 20.044427], [5.843137, 1.549198, 0.894943], [-0.019979, 3.377553, 1.821166], [-0.018059, 0.674094, 2.726033], [5.874887, 2.376526, 3.401392], [5.865862, 8.605699, 4.615956], [5.85999, 2.937049, 14.204271], [-0.002794, 4.65599, 13.587249], [3.905058, 1.992183, 12.628451], [5.855923, 3.783716, 11.684581], [5.859017, 1.146215, 10.884885], [3.902401, 2.897192, 9.972211], [5.829459, 4.669935, 9.013907], [5.857731, 1.983134, 8.276758], [-0.010147, 3.928108, 7.320497], [3.897706, 1.0679, 6.222939], [5.901353, 2.865986, 5.841454], [5.865218, 5.510415, 15.45928], [0.008194, 7.112947, 16.70551], [5.871005, 8.824564, 17.295685], [5.872856, 6.157997, 18.298091], [0.029738, 7.941686, 19.227604], [3.913311, 5.310395, 20.059875], [-0.019862, 5.959853, 0.945554], [2.001768, 7.714623, 1.90005], [1.976843, 5.086526, 2.821926], [-0.019075, 6.807765, 3.429717], [-0.014198, 4.31793, 4.565243], [-0.002592, 7.291559, 14.235708], [1.950795, 9.018779, 13.60385], [5.853605, 6.355107, 12.637219], [-0.003805, 8.134167, 11.715993], [-0.005106, 5.520575, 10.870487], [5.824935, 7.268875, 9.980341], [-0.007222, 9.001265, 9.093627], [-0.007761, 6.402036, 8.317633], [2.012513, 8.137274, 7.314332], [5.560347, 5.661641, 5.990744], [-0.0101, 7.11706, 5.88235]]}, "relaxed_by_dft_angstrom": {"symbols": ["Pd", "Pd", "Pd", "Pd", "Pd", "Pd", "Pd", "Pd", "Pd", "Pd", "Pd", "Pd", "Pd", "Pd", "Pd", "Pd", "Pd", "Pd", "Pd", "Pd", "Pd", "Pd", "Pd", "Pd", "Pd", "Pd", "Pd", "Pd", "Pd", "Pd", "Pd", "Pd", "Pd", "Pd", "Pd", "Pd", "Pd", "Pd", "Pd", "Pd", "Pd", "Pd", "Pd", "H", "Pd", "Pd", "Pd", "Pd", "Pd", "Pd", "Pd", "Pd", "Pd", "Pd", "Pd", "Pd", "Pd", "Pd", "Pd", "Pd", "Pd", "Pd", "Pd", "Pd", "Pd", "Pd", "Pd", "Pd", "Pd", "Pd", "Pd", "Pd", "Pd", "Pd", "Pd", "Pd", "Pd", "Pd", "Pd", "Pd", "Pd", "Pd", "Pd", "Pd", "Pd", "Pd", "Pd", "Pd"], "cell": [[7.8162, 0.0, 0.0], [0.0, 8.738777, 0.0], [-1.921483, 1.092347, 19.982565]], "positions": [[0.000499, 1.147897, 15.435633], [1.96259, 2.73844, 16.662778], [0.006832, 4.452203, 17.291935], [0.014444, 1.763241, 18.248334], [1.964615, 3.559828, 19.166208], [5.8736, 0.909305, 20.027066], [1.935265, 1.553323, 0.88746], [3.889088, 3.32465, 1.789893], [3.889659, 0.687307, 2.834426], [1.899976, 2.38315, 3.3942], [1.903141, 8.619046, 4.607526], [1.94826, 2.945023, 14.196894], [3.905791, 4.655579, 13.594663], [-0.005058, 1.988265, 12.624983], [1.951591, 3.783643, 11.681201], [1.950109, 1.140618, 10.895355], [-0.006558, 2.918201, 9.960986], [1.971785, 4.67452, 9.012757], [1.943386, 1.984321, 8.285812], [3.899288, 3.766824, 7.335307], [-0.011253, 1.06694, 6.367702], [1.889925, 2.855097, 5.84306], [1.956118, 5.513009, 15.460768], [3.916107, 7.101489, 16.713692], [1.962878, 8.816686, 17.268804], [1.962366, 6.151824, 18.305742], [3.89627, 7.935728, 19.226768], [0.02058, 5.308769, 20.062389], [3.888112, 5.961238, 1.038316], [5.770411, 7.723302, 1.891418], [5.80672, 5.096752, 2.832979], [3.890033, 6.820407, 3.882726], [3.893222, 3.983573, 4.458856], [3.905146, 7.297532, 14.243107], [5.859043, 9.01949, 13.614928], [1.955928, 6.354973, 12.639187], [3.902898, 8.142785, 11.730395], [3.902971, 5.517746, 10.849191], [1.983682, 7.271433, 9.979141], [3.901226, 9.015701, 9.066004], [3.900688, 6.406089, 8.135048], [5.790483, 8.136134, 7.310957], [2.239656, 5.645924, 6.003165], [3.893367, 6.182881, 5.544387], [3.913408, 1.149803, 15.437425], [5.870881, 2.734241, 16.67311], [3.918414, 4.451365, 17.292413], [3.912526, 1.763975, 18.249374], [5.873166, 3.560028, 19.182443], [1.965298, 0.930121, 20.037859], [5.839683, 1.553187, 0.88803], [-0.019753, 3.391007, 1.820641], [-0.018498, 0.683887, 2.701761], [5.878896, 2.380893, 3.395251], [5.882832, 8.614203, 4.607984], [5.860492, 2.943795, 14.203392], [-0.00336, 4.657334, 13.58921], [3.904894, 1.991411, 12.632785], [5.854278, 3.782713, 11.683342], [5.855367, 1.140014, 10.89428], [3.902413, 2.896059, 9.975003], [5.830465, 4.675043, 9.012135], [5.858785, 1.984849, 8.285053], [-0.008628, 3.916398, 7.328823], [3.898642, 1.049274, 6.20249], [5.905461, 2.858381, 5.842713], [5.866443, 5.511879, 15.459552], [0.009707, 7.104036, 16.706156], [5.870408, 8.81347, 17.291088], [5.873372, 6.151204, 18.303572], [0.03379, 7.935581, 19.224821], [3.9108, 5.308707, 20.061061], [-0.020153, 5.965938, 0.942808], [2.006972, 7.723708, 1.891229], [1.974266, 5.097874, 2.832953], [-0.018593, 6.824812, 3.416539], [-0.01292, 4.333369, 4.577276], [-0.004087, 7.296627, 14.230479], [1.952032, 9.020109, 13.617248], [5.852249, 6.355114, 12.638436], [-0.004444, 8.130399, 11.715761], [-0.005959, 5.51863, 10.867554], [5.820396, 7.271403, 9.978699], [-0.006411, 9.00719, 9.099273], [-0.006495, 6.405801, 8.323022], [2.008778, 8.136288, 7.309996], [5.551524, 5.650345, 5.993732], [-0.00993, 7.101486, 5.880574]]}}, {"cell": "clean Σ9(221) tilt boundary", "k_mesh": [4, 4, 2], "energy_eV": -670623.1949823946, "stress_GPa": [[1.4037, -0.0, 0.0], [-0.0, 0.1951, 0.0384], [0.0, 0.0384, -0.5038]], "total_site_moment_bohr_magnetons": 0.0, "start_made_by": "relaxation in the learned potential PET-OMat", "start_angstrom": {"symbols": ["Pd", "Pd", "Pd", "Pd", "Pd", "Pd", "Pd", "Pd", "Pd", "Pd", "Pd", "Pd", "Pd", "Pd", "Pd", "Pd", "Pd", "Pd", "Pd", "Pd", "Pd", "Pd", "Pd", "Pd", "Pd", "Pd", "Pd", "Pd", "Pd", "Pd", "Pd", "Pd", "Pd", "Pd", "Pd", "Pd", "Pd", "Pd", "Pd", "Pd", "Pd", "Pd", "Pd", "Pd", "Pd", "Pd", "Pd", "Pd", "Pd", "Pd", "Pd", "Pd", "Pd", "Pd", "Pd", "Pd", "Pd", "Pd", "Pd", "Pd", "Pd", "Pd", "Pd", "Pd", "Pd", "Pd", "Pd", "Pd", "Pd", "Pd", "Pd", "Pd", "Pd", "Pd", "Pd", "Pd", "Pd", "Pd", "Pd", "Pd", "Pd", "Pd", "Pd", "Pd", "Pd", "Pd", "Pd", "Pd", "Pd", "Pd", "Pd", "Pd", "Pd", "Pd", "Pd", "Pd"], "cell": [[8.290332, -0.0, -0.0], [0.0, 8.290332, -0.0], [-0.0, -0.829033, 21.45435]], "positions": [[0.69527, 4.89909, 16.166344], [2.076992, 0.810396, 17.327598], [0.69527, 3.049759, 17.936848], [2.076992, 5.432188, 18.452861], [0.69527, -0.615009, 19.150473], [2.076992, 1.679706, 19.903802], [0.69527, 4.024888, 20.475578], [2.076992, 6.334565, 21.094363], [0.69527, 1.134048, 0.386601], [2.076992, 3.443725, 1.005386], [0.69527, 5.788907, 1.577162], [2.076992, 8.083622, 2.330491], [0.69527, 2.036425, 3.028103], [2.076992, 4.418855, 3.544117], [0.69527, 6.658217, 4.153366], [2.076992, 2.569524, 5.31462], [2.076992, 7.167087, 15.620691], [0.69527, 1.235042, 15.027738], [2.076992, 3.478372, 14.340976], [0.69527, 5.801239, 13.632337], [2.076992, -0.168265, 13.031997], [0.69527, 2.124905, 12.386437], [2.076992, 4.421318, 11.703993], [0.69527, 6.730437, 11.05559], [2.076992, 0.738176, 10.425375], [0.69527, 3.047296, 9.776971], [2.076992, 5.343708, 9.094527], [0.69527, 7.636878, 8.448967], [2.076992, 1.667375, 7.848627], [0.69527, 3.990242, 7.139988], [2.076992, 6.233572, 6.453226], [0.69527, 0.301526, 5.860273], [3.458714, 4.89909, 16.166344], [4.840436, 0.810396, 17.327598], [3.458714, 3.049759, 17.936848], [4.840436, 5.432188, 18.452861], [3.458714, -0.615009, 19.150473], [4.840436, 1.679706, 19.903802], [3.458714, 4.024888, 20.475578], [4.840436, 6.334565, 21.094363], [3.458714, 1.134048, 0.386601], [4.840436, 3.443725, 1.005386], [3.458714, 5.788907, 1.577162], [4.840436, 8.083622, 2.330491], [3.458714, 2.036425, 3.028103], [4.840436, 4.418855, 3.544117], [3.458714, 6.658217, 4.153366], [4.840436, 2.569524, 5.31462], [4.840436, 7.167087, 15.620691], [3.458714, 1.235042, 15.027738], [4.840436, 3.478372, 14.340976], [3.458714, 5.801239, 13.632337], [4.840436, -0.168265, 13.031997], [3.458714, 2.124905, 12.386437], [4.840436, 4.421318, 11.703993], [3.458714, 6.730437, 11.05559], [4.840436, 0.738176, 10.425375], [3.458714, 3.047296, 9.776971], [4.840436, 5.343708, 9.094527], [3.458714, 7.636878, 8.448967], [4.840436, 1.667375, 7.848627], [3.458714, 3.990242, 7.139988], [4.840436, 6.233572, 6.453226], [3.458714, 0.301526, 5.860273], [6.222158, 4.89909, 16.166344], [7.60388, 0.810396, 17.327598], [6.222158, 3.049759, 17.936848], [7.60388, 5.432188, 18.452861], [6.222158, -0.615009, 19.150473], [7.60388, 1.679706, 19.903802], [6.222158, 4.024888, 20.475578], [7.60388, 6.334565, 21.094363], [6.222158, 1.134048, 0.386601], [7.60388, 3.443725, 1.005386], [6.222158, 5.788907, 1.577162], [7.60388, 8.083622, 2.330491], [6.222158, 2.036425, 3.028103], [7.60388, 4.418855, 3.544117], [6.222158, 6.658217, 4.153366], [7.60388, 2.569524, 5.31462], [7.60388, 7.167087, 15.620691], [6.222158, 1.235042, 15.027738], [7.60388, 3.478372, 14.340976], [6.222158, 5.801239, 13.632337], [7.60388, -0.168265, 13.031997], [6.222158, 2.124905, 12.386437], [7.60388, 4.421318, 11.703993], [6.222158, 6.730437, 11.05559], [7.60388, 0.738176, 10.425375], [6.222158, 3.047296, 9.776971], [7.60388, 5.343708, 9.094527], [6.222158, 7.636878, 8.448967], [7.60388, 1.667375, 7.848627], [6.222158, 3.990242, 7.139988], [7.60388, 6.233572, 6.453226], [6.222158, 0.301526, 5.860273]]}, "relaxed_by_dft_angstrom": {"symbols": ["Pd", "Pd", "Pd", "Pd", "Pd", "Pd", "Pd", "Pd", "Pd", "Pd", "Pd", "Pd", "Pd", "Pd", "Pd", "Pd", "Pd", "Pd", "Pd", "Pd", "Pd", "Pd", "Pd", "Pd", "Pd", "Pd", "Pd", "Pd", "Pd", "Pd", "Pd", "Pd", "Pd", "Pd", "Pd", "Pd", "Pd", "Pd", "Pd", "Pd", "Pd", "Pd", "Pd", "Pd", "Pd", "Pd", "Pd", "Pd", "Pd", "Pd", "Pd", "Pd", "Pd", "Pd", "Pd", "Pd", "Pd", "Pd", "Pd", "Pd", "Pd", "Pd", "Pd", "Pd", "Pd", "Pd", "Pd", "Pd", "Pd", "Pd", "Pd", "Pd", "Pd", "Pd", "Pd", "Pd", "Pd", "Pd", "Pd", "Pd", "Pd", "Pd", "Pd", "Pd", "Pd", "Pd", "Pd", "Pd", "Pd", "Pd", "Pd", "Pd", "Pd", "Pd", "Pd", "Pd"], "cell": [[8.290332, 0.0, 0.0], [0.0, 8.290332, 0.0], [0.0, -0.829033, 21.45435]], "positions": [[0.69527, 4.89909, 16.166344], [2.076992, 0.810396, 17.327598], [0.69527, 3.049759, 17.936848], [2.076992, 5.432188, 18.452861], [0.69527, -0.615009, 19.150473], [2.076992, 1.679706, 19.903802], [0.69527, 4.024888, 20.475578], [2.076992, 6.334565, 21.094363], [0.69527, 1.134048, 0.386601], [2.076992, 3.443725, 1.005386], [0.69527, 5.788907, 1.577162], [2.076992, 8.083622, 2.330491], [0.69527, 2.036425, 3.028103], [2.076992, 4.418855, 3.544117], [0.69527, 6.658217, 4.153366], [2.076992, 2.569524, 5.31462], [2.076992, 7.167087, 15.620691], [0.69527, 1.235042, 15.027738], [2.076992, 3.478372, 14.340976], [0.69527, 5.801239, 13.632337], [2.076992, -0.168265, 13.031997], [0.69527, 2.124905, 12.386437], [2.076992, 4.421318, 11.703993], [0.69527, 6.730437, 11.05559], [2.076992, 0.738176, 10.425375], [0.69527, 3.047296, 9.776971], [2.076992, 5.343708, 9.094527], [0.69527, 7.636878, 8.448967], [2.076992, 1.667375, 7.848627], [0.69527, 3.990242, 7.139988], [2.076992, 6.233572, 6.453226], [0.69527, 0.301526, 5.860273], [3.458714, 4.89909, 16.166344], [4.840436, 0.810396, 17.327598], [3.458714, 3.049759, 17.936848], [4.840436, 5.432188, 18.452861], [3.458714, -0.615009, 19.150473], [4.840436, 1.679706, 19.903802], [3.458714, 4.024888, 20.475578], [4.840436, 6.334565, 21.094363], [3.458714, 1.134048, 0.386601], [4.840436, 3.443725, 1.005386], [3.458714, 5.788907, 1.577162], [4.840436, 8.083622, 2.330491], [3.458714, 2.036425, 3.028103], [4.840436, 4.418855, 3.544117], [3.458714, 6.658217, 4.153366], [4.840436, 2.569524, 5.31462], [4.840436, 7.167087, 15.620691], [3.458714, 1.235042, 15.027738], [4.840436, 3.478372, 14.340976], [3.458714, 5.801239, 13.632337], [4.840436, -0.168265, 13.031997], [3.458714, 2.124905, 12.386437], [4.840436, 4.421318, 11.703993], [3.458714, 6.730437, 11.05559], [4.840436, 0.738176, 10.425375], [3.458714, 3.047296, 9.776971], [4.840436, 5.343708, 9.094527], [3.458714, 7.636878, 8.448967], [4.840436, 1.667375, 7.848627], [3.458714, 3.990242, 7.139988], [4.840436, 6.233572, 6.453226], [3.458714, 0.301526, 5.860273], [6.222158, 4.89909, 16.166344], [7.60388, 0.810396, 17.327598], [6.222158, 3.049759, 17.936848], [7.60388, 5.432188, 18.452861], [6.222158, -0.615009, 19.150473], [7.60388, 1.679706, 19.903802], [6.222158, 4.024888, 20.475578], [7.60388, 6.334565, 21.094363], [6.222158, 1.134048, 0.386601], [7.60388, 3.443725, 1.005386], [6.222158, 5.788907, 1.577162], [7.60388, 8.083622, 2.330491], [6.222158, 2.036425, 3.028103], [7.60388, 4.418855, 3.544117], [6.222158, 6.658217, 4.153366], [7.60388, 2.569524, 5.31462], [7.60388, 7.167087, 15.620691], [6.222158, 1.235042, 15.027738], [7.60388, 3.478372, 14.340976], [6.222158, 5.801239, 13.632337], [7.60388, -0.168265, 13.031997], [6.222158, 2.124905, 12.386437], [7.60388, 4.421318, 11.703993], [6.222158, 6.730437, 11.05559], [7.60388, 0.738176, 10.425375], [6.222158, 3.047296, 9.776971], [7.60388, 5.343708, 9.094527], [6.222158, 7.636878, 8.448967], [7.60388, 1.667375, 7.848627], [6.222158, 3.990242, 7.139988], [7.60388, 6.233572, 6.453226], [6.222158, 0.301526, 5.860273]]}}, {"cell": "Σ9(221) tilt boundary with one H", "site": "interstitial, with like sites only 2.75 Å apart, 4 neighbours at 1.78–1.90 Å and the next at 3.08", "energy_from_the_grain_eV": -0.168, "k_mesh": [4, 4, 2], "energy_eV": -670639.3977701532, "stress_GPa": [[1.1049, -0.0, 0.0], [-0.0, -0.1074, 0.0202], [0.0, 0.0202, -0.962]], "total_site_moment_bohr_magnetons": 0.0, "start_made_by": "relaxation in the learned potential PET-OMat", "start_angstrom": {"symbols": ["Pd", "Pd", "Pd", "Pd", "Pd", "Pd", "Pd", "Pd", "Pd", "Pd", "Pd", "Pd", "Pd", "Pd", "Pd", "Pd", "Pd", "Pd", "Pd", "Pd", "Pd", "Pd", "Pd", "Pd", "Pd", "Pd", "Pd", "Pd", "Pd", "Pd", "Pd", "Pd", "Pd", "Pd", "Pd", "Pd", "Pd", "Pd", "Pd", "Pd", "Pd", "Pd", "Pd", "Pd", "Pd", "Pd", "Pd", "Pd", "Pd", "Pd", "Pd", "Pd", "Pd", "Pd", "Pd", "Pd", "Pd", "Pd", "Pd", "Pd", "Pd", "Pd", "Pd", "Pd", "Pd", "Pd", "Pd", "Pd", "Pd", "Pd", "Pd", "Pd", "Pd", "Pd", "Pd", "Pd", "Pd", "Pd", "Pd", "Pd", "Pd", "Pd", "Pd", "Pd", "Pd", "Pd", "Pd", "Pd", "Pd", "Pd", "Pd", "Pd", "Pd", "Pd", "Pd", "Pd", "H"], "cell": [[8.290332, 0.0, 0.0], [0.0, 8.290332, 0.0], [0.0, -0.829033, 21.45435]], "positions": [[0.711193, 4.900463, 16.166295], [2.069121, 0.801999, 17.342483], [0.702974, 3.07157, 17.955072], [2.090061, 5.464653, 18.455338], [0.704666, -0.594087, 19.172658], [2.091413, 1.703341, 19.918508], [0.709985, 4.048537, 20.484607], [2.090823, 6.354282, 21.109365], [0.709198, 1.154982, 0.39695], [2.091699, 3.468163, 1.017404], [0.710844, 5.806867, 1.589085], [2.091445, 8.10621, 2.340328], [0.709606, 2.058216, 3.029644], [2.091585, 4.437229, 3.559723], [0.709677, 6.677129, 4.156465], [2.091041, 2.572769, 5.314339], [2.085941, 7.16983, 15.601974], [0.704805, 1.236571, 15.018547], [2.089117, 3.494384, 14.323321], [0.707474, 5.80766, 13.627439], [2.088442, -0.164466, 13.015484], [0.70909, 2.13048, 12.380615], [2.091506, 4.429135, 11.694077], [0.707434, 6.733077, 11.046454], [2.090661, 0.744404, 10.418096], [0.709822, 3.054052, 9.773564], [2.091569, 5.349353, 9.087805], [0.709315, 7.642143, 8.446548], [2.091194, 1.675022, 7.847715], [0.709958, 3.995762, 7.135673], [2.091221, 6.239112, 6.451497], [0.709764, 0.309648, 5.866326], [3.473433, 4.921358, 16.157393], [4.877745, 0.801999, 17.342483], [3.473433, 3.101316, 17.97173], [4.856805, 5.464653, 18.455338], [3.473433, -0.593134, 19.176931], [4.855453, 1.703341, 19.918508], [3.473433, 4.053425, 20.496875], [4.856042, 6.354282, 21.109365], [3.473433, 1.157241, 0.398198], [4.855167, 3.468163, 1.017404], [3.473433, 5.812424, 1.597606], [4.855421, 8.10621, 2.340328], [3.473433, 2.058874, 3.030862], [4.85528, 4.437229, 3.559723], [3.473433, 6.678717, 4.159255], [4.855825, 2.572769, 5.314339], [4.860925, 7.16983, 15.601974], [3.473433, 1.23252, 14.983236], [4.857749, 3.494384, 14.323321], [3.473433, 5.81022, 13.617574], [4.858424, -0.164466, 13.015484], [3.473433, 2.132792, 12.369272], [4.85536, 4.429135, 11.694077], [3.473433, 6.73726, 11.044457], [4.856205, 0.744404, 10.418096], [3.473433, 3.055695, 9.767303], [4.855297, 5.349353, 9.087805], [3.473433, 7.642873, 8.445162], [4.855671, 1.675022, 7.847715], [3.473433, 3.99684, 7.13328], [4.855644, 6.239112, 6.451497], [3.473433, 0.310933, 5.866567], [6.235673, 4.900463, 16.166295], [7.618599, 0.825453, 17.332591], [6.243892, 3.07157, 17.955072], [7.618599, 5.459422, 18.454576], [6.242199, -0.594087, 19.172658], [7.618599, 1.702632, 19.915185], [6.23688, 4.048537, 20.484607], [7.618599, 6.34881, 21.112064], [6.237668, 1.154982, 0.39695], [7.618599, 3.467006, 1.013753], [6.236022, 5.806867, 1.589085], [7.618599, 8.104253, 2.338663], [6.23726, 2.058216, 3.029644], [7.618599, 4.4364, 3.557574], [6.237189, 6.677129, 4.156465], [7.618599, 2.573065, 5.314802], [7.618599, 7.17236, 15.626179], [6.242061, 1.236571, 15.018547], [7.618599, 3.483391, 14.338268], [6.239392, 5.80766, 13.627439], [7.618599, -0.166708, 13.026682], [6.237776, 2.13048, 12.380615], [7.618599, 4.426413, 11.701118], [6.239431, 6.733077, 11.046454], [7.618599, 0.743817, 10.422687], [6.237044, 3.054052, 9.773564], [7.618599, 5.347022, 9.088522], [6.237551, 7.642143, 8.446548], [7.618599, 1.674728, 7.849589], [6.236908, 3.995762, 7.135673], [7.618599, 6.238136, 6.451064], [6.237102, 0.309648, 5.866326], [3.473433, 1.87661, 16.639982]]}, "relaxed_by_dft_angstrom": {"symbols": ["Pd", "Pd", "Pd", "Pd", "Pd", "Pd", "Pd", "Pd", "Pd", "Pd", "Pd", "Pd", "Pd", "Pd", "Pd", "Pd", "Pd", "Pd", "Pd", "Pd", "Pd", "Pd", "Pd", "Pd", "Pd", "Pd", "Pd", "Pd", "Pd", "Pd", "Pd", "Pd", "Pd", "Pd", "Pd", "Pd", "Pd", "Pd", "Pd", "Pd", "Pd", "Pd", "Pd", "Pd", "Pd", "Pd", "Pd", "Pd", "Pd", "Pd", "Pd", "Pd", "Pd", "Pd", "Pd", "Pd", "Pd", "Pd", "Pd", "Pd", "Pd", "Pd", "Pd", "Pd", "Pd", "Pd", "Pd", "Pd", "Pd", "Pd", "Pd", "Pd", "Pd", "Pd", "Pd", "Pd", "Pd", "Pd", "Pd", "Pd", "Pd", "Pd", "Pd", "Pd", "Pd", "Pd", "Pd", "Pd", "Pd", "Pd", "Pd", "Pd", "Pd", "Pd", "Pd", "Pd", "H"], "cell": [[8.290332, 0.0, 0.0], [0.0, 8.290332, 0.0], [0.0, -0.829033, 21.45435]], "positions": [[0.711193, 4.900463, 16.166295], [2.069121, 0.801999, 17.342483], [0.702974, 3.07157, 17.955072], [2.090061, 5.464653, 18.455338], [0.704666, -0.594087, 19.172658], [2.091413, 1.703341, 19.918508], [0.709985, 4.048537, 20.484607], [2.090823, 6.354282, 21.109365], [0.709198, 1.154982, 0.39695], [2.091699, 3.468163, 1.017404], [0.710844, 5.806867, 1.589085], [2.091445, 8.10621, 2.340328], [0.709606, 2.058216, 3.029644], [2.091585, 4.437229, 3.559723], [0.709677, 6.677129, 4.156465], [2.091041, 2.572769, 5.314339], [2.085941, 7.16983, 15.601974], [0.704805, 1.236571, 15.018547], [2.089117, 3.494384, 14.323321], [0.707474, 5.80766, 13.627439], [2.088442, -0.164466, 13.015484], [0.70909, 2.13048, 12.380615], [2.091506, 4.429135, 11.694077], [0.707434, 6.733077, 11.046454], [2.090661, 0.744404, 10.418096], [0.709822, 3.054052, 9.773564], [2.091569, 5.349353, 9.087805], [0.709315, 7.642143, 8.446548], [2.091194, 1.675022, 7.847715], [0.709958, 3.995762, 7.135673], [2.091221, 6.239112, 6.451497], [0.709764, 0.309648, 5.866326], [3.473433, 4.921358, 16.157393], [4.877745, 0.801999, 17.342483], [3.473433, 3.101316, 17.97173], [4.856805, 5.464653, 18.455338], [3.473433, -0.593134, 19.176931], [4.855453, 1.703341, 19.918508], [3.473433, 4.053425, 20.496875], [4.856042, 6.354282, 21.109365], [3.473433, 1.157241, 0.398198], [4.855167, 3.468163, 1.017404], [3.473433, 5.812424, 1.597606], [4.855421, 8.10621, 2.340328], [3.473433, 2.058874, 3.030862], [4.85528, 4.437229, 3.559723], [3.473433, 6.678717, 4.159255], [4.855825, 2.572769, 5.314339], [4.860925, 7.16983, 15.601974], [3.473433, 1.23252, 14.983236], [4.857749, 3.494384, 14.323321], [3.473433, 5.81022, 13.617574], [4.858424, -0.164466, 13.015484], [3.473433, 2.132792, 12.369272], [4.85536, 4.429135, 11.694077], [3.473433, 6.73726, 11.044457], [4.856205, 0.744404, 10.418096], [3.473433, 3.055695, 9.767303], [4.855297, 5.349353, 9.087805], [3.473433, 7.642873, 8.445162], [4.855671, 1.675022, 7.847715], [3.473433, 3.99684, 7.13328], [4.855644, 6.239112, 6.451497], [3.473433, 0.310933, 5.866567], [6.235673, 4.900463, 16.166295], [7.618599, 0.825453, 17.332591], [6.243892, 3.07157, 17.955072], [7.618599, 5.459422, 18.454576], [6.242199, -0.594087, 19.172658], [7.618599, 1.702632, 19.915185], [6.23688, 4.048537, 20.484607], [7.618599, 6.34881, 21.112064], [6.237668, 1.154982, 0.39695], [7.618599, 3.467006, 1.013753], [6.236022, 5.806867, 1.589085], [7.618599, 8.104253, 2.338663], [6.23726, 2.058216, 3.029644], [7.618599, 4.4364, 3.557574], [6.237189, 6.677129, 4.156465], [7.618599, 2.573065, 5.314802], [7.618599, 7.17236, 15.626179], [6.242061, 1.236571, 15.018547], [7.618599, 3.483391, 14.338268], [6.239392, 5.80766, 13.627439], [7.618599, -0.166708, 13.026682], [6.237776, 2.13048, 12.380615], [7.618599, 4.426413, 11.701118], [6.239431, 6.733077, 11.046454], [7.618599, 0.743817, 10.422687], [6.237044, 3.054052, 9.773564], [7.618599, 5.347022, 9.088522], [6.237551, 7.642143, 8.446548], [7.618599, 1.674728, 7.849589], [6.236908, 3.995762, 7.135673], [7.618599, 6.238136, 6.451064], [6.237102, 0.309648, 5.866326], [3.473433, 1.87661, 16.639982]]}}, {"cell": "Σ9(221) tilt boundary with one H", "site": "interstitial, with like sites only 2.75 Å apart, 4 neighbours at 1.84–1.99 Å and the next at 2.55", "energy_from_the_grain_eV": -0.142, "k_mesh": [4, 4, 2], "energy_eV": -670639.3739415419, "stress_GPa": [[1.0896, -0.0, 0.0], [-0.0, -0.0642, 0.0685], [0.0, 0.0685, -0.8247]], "total_site_moment_bohr_magnetons": 0.0, "start_made_by": "relaxation in the learned potential PET-OMat", "start_angstrom": {"symbols": ["Pd", "Pd", "Pd", "Pd", "Pd", "Pd", "Pd", "Pd", "Pd", "Pd", "Pd", "Pd", "Pd", "Pd", "Pd", "Pd", "Pd", "Pd", "Pd", "Pd", "Pd", "Pd", "Pd", "Pd", "Pd", "Pd", "Pd", "Pd", "Pd", "Pd", "Pd", "Pd", "Pd", "Pd", "Pd", "Pd", "Pd", "Pd", "Pd", "Pd", "Pd", "Pd", "Pd", "Pd", "Pd", "Pd", "Pd", "Pd", "Pd", "Pd", "Pd", "Pd", "Pd", "Pd", "Pd", "Pd", "Pd", "Pd", "Pd", "Pd", "Pd", "Pd", "Pd", "Pd", "Pd", "Pd", "Pd", "Pd", "Pd", "Pd", "Pd", "Pd", "Pd", "Pd", "Pd", "Pd", "Pd", "Pd", "Pd", "Pd", "Pd", "Pd", "Pd", "Pd", "Pd", "Pd", "Pd", "Pd", "Pd", "Pd", "Pd", "Pd", "Pd", "Pd", "Pd", "Pd", "H"], "cell": [[8.290332, 0.0, 0.0], [0.0, 8.290332, 0.0], [0.0, -0.829033, 21.45435]], "positions": [[0.691186, 4.911902, 16.183541], [2.074841, 0.792951, 17.353449], [0.699839, 3.046161, 17.94786], [2.080516, 5.427281, 18.472509], [0.697579, -0.622404, 19.172097], [2.079566, 1.673517, 19.92445], [0.699977, 4.017379, 20.491193], [2.081155, 6.329602, 21.113446], [0.699147, 1.129023, 0.403707], [2.081071, 3.438995, 1.022846], [0.699532, 5.784782, 1.590867], [2.080833, 8.079955, 2.347116], [0.699344, 2.031469, 3.043987], [2.081634, 4.417897, 3.555451], [0.698791, 6.652911, 4.166606], [2.081182, 2.57533, 5.326401], [2.08291, 7.168515, 15.625548], [0.693709, 1.236456, 15.039621], [2.055503, 3.497997, 14.32523], [0.697519, 5.816412, 13.636611], [2.080679, -0.153233, 13.040576], [0.696725, 2.13149, 12.385954], [2.081732, 4.434001, 11.702928], [0.699218, 6.73994, 11.059809], [2.079927, 0.747036, 10.428491], [0.699415, 3.056663, 9.780642], [2.081482, 5.354747, 9.097874], [0.699913, 7.64645, 8.453441], [2.080837, 1.674633, 7.853374], [0.69948, 3.99968, 7.146751], [2.081244, 6.242986, 6.464021], [0.699289, 0.307476, 5.86101], [3.463048, 4.901277, 16.190545], [4.851256, 0.792951, 17.353449], [3.463048, 3.03769, 17.977464], [4.845581, 5.427281, 18.472509], [3.463048, -0.620544, 19.174169], [4.84653, 1.673517, 19.92445], [3.463048, 4.021161, 20.498283], [4.844941, 6.329602, 21.113446], [3.463048, 1.129348, 0.406054], [4.845025, 3.438995, 1.022846], [3.463048, 5.786547, 1.59401], [4.845264, 8.079955, 2.347116], [3.463048, 2.032028, 3.044511], [4.844463, 4.417897, 3.555451], [3.463048, 6.65558, 4.16768], [4.844914, 2.57533, 5.326401], [4.843187, 7.168515, 15.625548], [3.463048, 1.235231, 15.055667], [4.870593, 3.497997, 14.32523], [3.463048, 5.821251, 13.631878], [4.845418, -0.153233, 13.040576], [3.463048, 2.131144, 12.377904], [4.844364, 4.434001, 11.702928], [3.463048, 6.743963, 11.060355], [4.846169, 0.747036, 10.428491], [3.463048, 3.057465, 9.77761], [4.844614, 5.354747, 9.097874], [3.463048, 7.647215, 8.455003], [4.845259, 1.674633, 7.853374], [3.463048, 3.999384, 7.145532], [4.844853, 6.242986, 6.464021], [3.463048, 0.307561, 5.864402], [6.234911, 4.911902, 16.183541], [7.608214, 0.803614, 17.343662], [6.226258, 3.046161, 17.94786], [7.608214, 5.423695, 18.47584], [6.228518, -0.622404, 19.172097], [7.608214, 1.674231, 19.917231], [6.226119, 4.017379, 20.491193], [7.608214, 6.328176, 21.111663], [6.22695, 1.129023, 0.403707], [7.608214, 3.437789, 1.01839], [6.226564, 5.784782, 1.590867], [7.608214, 8.079225, 2.345537], [6.226753, 2.031469, 3.043987], [7.608214, 4.416272, 3.551527], [6.227306, 6.652911, 4.166606], [7.608214, 2.577143, 5.326358], [7.608214, 7.173806, 15.622413], [6.232387, 1.236456, 15.039621], [7.608214, 3.487748, 14.346843], [6.228578, 5.816412, 13.636611], [7.608214, -0.154545, 13.033244], [6.229371, 2.13149, 12.385954], [7.608214, 4.431116, 11.708902], [6.226879, 6.73994, 11.059809], [7.608214, 0.744708, 10.424319], [6.226681, 3.056663, 9.780642], [7.608214, 5.352956, 9.101418], [6.226183, 7.64645, 8.453441], [7.608214, 1.674786, 7.852701], [6.226617, 3.99968, 7.146751], [7.608214, 6.243452, 6.465365], [6.226807, 0.307476, 5.86101], [3.463048, 3.062474, 15.42602]]}, "relaxed_by_dft_angstrom": {"symbols": ["Pd", "Pd", "Pd", "Pd", "Pd", "Pd", "Pd", "Pd", "Pd", "Pd", "Pd", "Pd", "Pd", "Pd", "Pd", "Pd", "Pd", "Pd", "Pd", "Pd", "Pd", "Pd", "Pd", "Pd", "Pd", "Pd", "Pd", "Pd", "Pd", "Pd", "Pd", "Pd", "Pd", "Pd", "Pd", "Pd", "Pd", "Pd", "Pd", "Pd", "Pd", "Pd", "Pd", "Pd", "Pd", "Pd", "Pd", "Pd", "Pd", "Pd", "Pd", "Pd", "Pd", "Pd", "Pd", "Pd", "Pd", "Pd", "Pd", "Pd", "Pd", "Pd", "Pd", "Pd", "Pd", "Pd", "Pd", "Pd", "Pd", "Pd", "Pd", "Pd", "Pd", "Pd", "Pd", "Pd", "Pd", "Pd", "Pd", "Pd", "Pd", "Pd", "Pd", "Pd", "Pd", "Pd", "Pd", "Pd", "Pd", "Pd", "Pd", "Pd", "Pd", "Pd", "Pd", "Pd", "H"], "cell": [[8.290332, 0.0, 0.0], [0.0, 8.290332, 0.0], [0.0, -0.829033, 21.45435]], "positions": [[0.691186, 4.911902, 16.183541], [2.074841, 0.792951, 17.353449], [0.699839, 3.046161, 17.94786], [2.080516, 5.427281, 18.472509], [0.697579, -0.622404, 19.172097], [2.079566, 1.673517, 19.92445], [0.699977, 4.017379, 20.491193], [2.081155, 6.329602, 21.113446], [0.699147, 1.129023, 0.403707], [2.081071, 3.438995, 1.022846], [0.699532, 5.784782, 1.590867], [2.080833, 8.079955, 2.347116], [0.699344, 2.031469, 3.043987], [2.081634, 4.417897, 3.555451], [0.698791, 6.652911, 4.166606], [2.081182, 2.57533, 5.326401], [2.08291, 7.168515, 15.625548], [0.693709, 1.236456, 15.039621], [2.055503, 3.497997, 14.32523], [0.697519, 5.816412, 13.636611], [2.080679, -0.153233, 13.040576], [0.696725, 2.13149, 12.385954], [2.081732, 4.434001, 11.702928], [0.699218, 6.73994, 11.059809], [2.079927, 0.747036, 10.428491], [0.699415, 3.056663, 9.780642], [2.081482, 5.354747, 9.097874], [0.699913, 7.64645, 8.453441], [2.080837, 1.674633, 7.853374], [0.69948, 3.99968, 7.146751], [2.081244, 6.242986, 6.464021], [0.699289, 0.307476, 5.86101], [3.463048, 4.901277, 16.190545], [4.851256, 0.792951, 17.353449], [3.463048, 3.03769, 17.977464], [4.845581, 5.427281, 18.472509], [3.463048, -0.620544, 19.174169], [4.84653, 1.673517, 19.92445], [3.463048, 4.021161, 20.498283], [4.844941, 6.329602, 21.113446], [3.463048, 1.129348, 0.406054], [4.845025, 3.438995, 1.022846], [3.463048, 5.786547, 1.59401], [4.845264, 8.079955, 2.347116], [3.463048, 2.032028, 3.044511], [4.844463, 4.417897, 3.555451], [3.463048, 6.65558, 4.16768], [4.844914, 2.57533, 5.326401], [4.843187, 7.168515, 15.625548], [3.463048, 1.235231, 15.055667], [4.870593, 3.497997, 14.32523], [3.463048, 5.821251, 13.631878], [4.845418, -0.153233, 13.040576], [3.463048, 2.131144, 12.377904], [4.844364, 4.434001, 11.702928], [3.463048, 6.743963, 11.060355], [4.846169, 0.747036, 10.428491], [3.463048, 3.057465, 9.77761], [4.844614, 5.354747, 9.097874], [3.463048, 7.647215, 8.455003], [4.845259, 1.674633, 7.853374], [3.463048, 3.999384, 7.145532], [4.844853, 6.242986, 6.464021], [3.463048, 0.307561, 5.864402], [6.234911, 4.911902, 16.183541], [7.608214, 0.803614, 17.343662], [6.226258, 3.046161, 17.94786], [7.608214, 5.423695, 18.47584], [6.228518, -0.622404, 19.172097], [7.608214, 1.674231, 19.917231], [6.226119, 4.017379, 20.491193], [7.608214, 6.328176, 21.111663], [6.22695, 1.129023, 0.403707], [7.608214, 3.437789, 1.01839], [6.226564, 5.784782, 1.590867], [7.608214, 8.079225, 2.345537], [6.226753, 2.031469, 3.043987], [7.608214, 4.416272, 3.551527], [6.227306, 6.652911, 4.166606], [7.608214, 2.577143, 5.326358], [7.608214, 7.173806, 15.622413], [6.232387, 1.236456, 15.039621], [7.608214, 3.487748, 14.346843], [6.228578, 5.816412, 13.636611], [7.608214, -0.154545, 13.033244], [6.229371, 2.13149, 12.385954], [7.608214, 4.431116, 11.708902], [6.226879, 6.73994, 11.059809], [7.608214, 0.744708, 10.424319], [6.226681, 3.056663, 9.780642], [7.608214, 5.352956, 9.101418], [6.226183, 7.64645, 8.453441], [7.608214, 1.674786, 7.852701], [6.226617, 3.99968, 7.146751], [7.608214, 6.243452, 6.465365], [6.226807, 0.307476, 5.86101], [3.463048, 3.062474, 15.42602]]}}, {"cell": "Σ9(221) tilt boundary with one H", "site": "interstitial, with like sites only 2.75 Å apart, 5 neighbours at 1.84–2.20 Å and the next at 3.09", "energy_from_the_grain_eV": -0.136, "k_mesh": [4, 4, 2], "energy_eV": -670639.3694460624, "stress_GPa": [[1.1608, -0.0, 0.0], [-0.0, 0.0342, -0.1987], [0.0, -0.1987, -0.7088]], "total_site_moment_bohr_magnetons": 0.0, "start_made_by": "relaxation in the learned potential PET-OMat", "start_angstrom": {"symbols": ["Pd", "Pd", "Pd", "Pd", "Pd", "Pd", "Pd", "Pd", "Pd", "Pd", "Pd", "Pd", "Pd", "Pd", "Pd", "Pd", "Pd", "Pd", "Pd", "Pd", "Pd", "Pd", "Pd", "Pd", "Pd", "Pd", "Pd", "Pd", "Pd", "Pd", "Pd", "Pd", "Pd", "Pd", "Pd", "Pd", "Pd", "Pd", "Pd", "Pd", "Pd", "Pd", "Pd", "Pd", "Pd", "Pd", "Pd", "Pd", "Pd", "Pd", "Pd", "Pd", "Pd", "Pd", "Pd", "Pd", "Pd", "Pd", "Pd", "Pd", "Pd", "Pd", "Pd", "Pd", "Pd", "Pd", "Pd", "Pd", "Pd", "Pd", "Pd", "Pd", "Pd", "Pd", "Pd", "Pd", "Pd", "Pd", "Pd", "Pd", "Pd", "Pd", "Pd", "Pd", "Pd", "Pd", "Pd", "Pd", "Pd", "Pd", "Pd", "Pd", "Pd", "Pd", "Pd", "Pd", "H"], "cell": [[8.290332, 0.0, 0.0], [0.0, 8.290332, 0.0], [0.0, -0.829033, 21.45435]], "positions": [[0.699056, 4.897278, 16.170075], [2.080729, 0.801038, 17.335106], [0.698613, 3.038226, 17.936696], [2.080729, 5.416334, 18.454578], [0.699109, -0.63323, 19.150757], [2.080729, 1.657439, 19.90697], [0.698964, 3.999142, 20.473458], [2.080729, 6.310876, 21.091657], [0.701027, 1.104141, 0.394231], [2.080729, 3.405659, 1.006007], [0.700931, 5.758015, 1.56594], [2.080729, 8.047799, 2.33717], [0.704334, 2.000843, 3.059574], [2.080729, 4.397956, 3.51807], [0.706343, 6.621066, 4.170976], [2.080729, 2.622621, 5.342492], [2.080729, 7.168732, 15.626195], [0.698796, 1.24653, 15.038593], [2.080729, 3.488246, 14.341938], [0.698772, 5.816121, 13.639727], [2.080729, -0.148376, 13.043678], [0.698459, 2.142207, 12.389662], [2.080729, 4.443909, 11.71345], [0.698776, 6.761781, 11.070172], [2.080729, 0.76532, 10.430046], [0.698965, 3.075268, 9.78512], [2.080729, 5.384963, 9.118853], [0.699008, 7.677513, 8.452727], [2.080729, 1.696455, 7.848542], [0.70332, 4.042341, 7.174319], [2.080729, 6.284874, 6.479732], [0.700502, 0.335171, 5.830953], [3.462403, 4.897278, 16.170075], [4.844262, 0.801105, 17.335], [3.462846, 3.038226, 17.936696], [4.844137, 5.415914, 18.453529], [3.462349, -0.63323, 19.150757], [4.84361, 1.655689, 19.90963], [3.462495, 3.999142, 20.473458], [4.844023, 6.310316, 21.088701], [3.460432, 1.104141, 0.394231], [4.847942, 3.395008, 1.01341], [3.460527, 5.758015, 1.56594], [4.829748, 8.034515, 2.318971], [3.457125, 2.000843, 3.059574], [4.846059, 4.395548, 3.505478], [3.455116, 6.621066, 4.170976], [4.823627, 2.657262, 5.355807], [4.844301, 7.168901, 15.625591], [3.462663, 1.24653, 15.038593], [4.844155, 3.488614, 14.340341], [3.462687, 5.816121, 13.639727], [4.844573, -0.147887, 13.041691], [3.463, 2.142207, 12.389662], [4.844552, 4.444628, 11.709954], [3.462683, 6.761781, 11.070172], [4.845594, 0.764542, 10.424137], [3.462494, 3.075268, 9.78512], [4.845712, 5.389264, 9.114533], [3.462451, 7.677513, 8.452727], [4.84646, 1.696422, 7.842352], [3.458138, 4.042341, 7.174319], [4.844606, 6.284768, 6.469869], [3.460956, 0.335171, 5.830953], [6.225895, 4.896816, 16.169253], [7.607528, 0.801105, 17.335], [6.225895, 3.038064, 17.936837], [7.607654, 5.415914, 18.453529], [6.225895, -0.633766, 19.149198], [7.608181, 1.655689, 19.90963], [6.225895, 3.995423, 20.472054], [7.607768, 6.310316, 21.088701], [6.225895, 1.102812, 0.39405], [7.603849, 3.395008, 1.01341], [6.225895, 5.752088, 1.554979], [7.622042, 8.034515, 2.318971], [6.225895, 1.954484, 3.109459], [7.605731, 4.395548, 3.505478], [6.225895, 6.607912, 4.154001], [7.628164, 2.657262, 5.355807], [7.607489, 7.168901, 15.625591], [6.225895, 1.247064, 15.037832], [7.607636, 3.488614, 14.340341], [6.225895, 5.815896, 13.639423], [7.607218, -0.147887, 13.041691], [6.225895, 2.142741, 12.387096], [7.607239, 4.444628, 11.709954], [6.225895, 6.762034, 11.068997], [7.606197, 0.764542, 10.424137], [6.225895, 3.076262, 9.779861], [7.606079, 5.389264, 9.114533], [6.225895, 7.682128, 8.431953], [7.605331, 1.696422, 7.842352], [6.225895, 4.045099, 7.167337], [7.607185, 6.284768, 6.469869], [6.225895, 0.3651, 5.781707], [6.225895, 0.303502, 3.927454]]}, "relaxed_by_dft_angstrom": {"symbols": ["Pd", "Pd", "Pd", "Pd", "Pd", "Pd", "Pd", "Pd", "Pd", "Pd", "Pd", "Pd", "Pd", "Pd", "Pd", "Pd", "Pd", "Pd", "Pd", "Pd", "Pd", "Pd", "Pd", "Pd", "Pd", "Pd", "Pd", "Pd", "Pd", "Pd", "Pd", "Pd", "Pd", "Pd", "Pd", "Pd", "Pd", "Pd", "Pd", "Pd", "Pd", "Pd", "Pd", "Pd", "Pd", "Pd", "Pd", "Pd", "Pd", "Pd", "Pd", "Pd", "Pd", "Pd", "Pd", "Pd", "Pd", "Pd", "Pd", "Pd", "Pd", "Pd", "Pd", "Pd", "Pd", "Pd", "Pd", "Pd", "Pd", "Pd", "Pd", "Pd", "Pd", "Pd", "Pd", "Pd", "Pd", "Pd", "Pd", "Pd", "Pd", "Pd", "Pd", "Pd", "Pd", "Pd", "Pd", "Pd", "Pd", "Pd", "Pd", "Pd", "Pd", "Pd", "Pd", "Pd", "H"], "cell": [[8.290332, 0.0, 0.0], [0.0, 8.290332, 0.0], [0.0, -0.829033, 21.45435]], "positions": [[0.699056, 4.897278, 16.170075], [2.080729, 0.801038, 17.335106], [0.698613, 3.038226, 17.936696], [2.080729, 5.416334, 18.454578], [0.699109, -0.63323, 19.150757], [2.080729, 1.657439, 19.90697], [0.698964, 3.999142, 20.473458], [2.080729, 6.310876, 21.091657], [0.701027, 1.104141, 0.394231], [2.080729, 3.405659, 1.006007], [0.700931, 5.758015, 1.56594], [2.080729, 8.047799, 2.33717], [0.704334, 2.000843, 3.059574], [2.080729, 4.397956, 3.51807], [0.706343, 6.621066, 4.170976], [2.080729, 2.622621, 5.342492], [2.080729, 7.168732, 15.626195], [0.698796, 1.24653, 15.038593], [2.080729, 3.488246, 14.341938], [0.698772, 5.816121, 13.639727], [2.080729, -0.148376, 13.043678], [0.698459, 2.142207, 12.389662], [2.080729, 4.443909, 11.71345], [0.698776, 6.761781, 11.070172], [2.080729, 0.76532, 10.430046], [0.698965, 3.075268, 9.78512], [2.080729, 5.384963, 9.118853], [0.699008, 7.677513, 8.452727], [2.080729, 1.696455, 7.848542], [0.70332, 4.042341, 7.174319], [2.080729, 6.284874, 6.479732], [0.700502, 0.335171, 5.830953], [3.462403, 4.897278, 16.170075], [4.844262, 0.801105, 17.335], [3.462846, 3.038226, 17.936696], [4.844137, 5.415914, 18.453529], [3.462349, -0.63323, 19.150757], [4.84361, 1.655689, 19.90963], [3.462495, 3.999142, 20.473458], [4.844023, 6.310316, 21.088701], [3.460432, 1.104141, 0.394231], [4.847942, 3.395008, 1.01341], [3.460527, 5.758015, 1.56594], [4.829748, 8.034515, 2.318971], [3.457125, 2.000843, 3.059574], [4.846059, 4.395548, 3.505478], [3.455116, 6.621066, 4.170976], [4.823627, 2.657262, 5.355807], [4.844301, 7.168901, 15.625591], [3.462663, 1.24653, 15.038593], [4.844155, 3.488614, 14.340341], [3.462687, 5.816121, 13.639727], [4.844573, -0.147887, 13.041691], [3.463, 2.142207, 12.389662], [4.844552, 4.444628, 11.709954], [3.462683, 6.761781, 11.070172], [4.845594, 0.764542, 10.424137], [3.462494, 3.075268, 9.78512], [4.845712, 5.389264, 9.114533], [3.462451, 7.677513, 8.452727], [4.84646, 1.696422, 7.842352], [3.458138, 4.042341, 7.174319], [4.844606, 6.284768, 6.469869], [3.460956, 0.335171, 5.830953], [6.225895, 4.896816, 16.169253], [7.607528, 0.801105, 17.335], [6.225895, 3.038064, 17.936837], [7.607654, 5.415914, 18.453529], [6.225895, -0.633766, 19.149198], [7.608181, 1.655689, 19.90963], [6.225895, 3.995423, 20.472054], [7.607768, 6.310316, 21.088701], [6.225895, 1.102812, 0.39405], [7.603849, 3.395008, 1.01341], [6.225895, 5.752088, 1.554979], [7.622042, 8.034515, 2.318971], [6.225895, 1.954484, 3.109459], [7.605731, 4.395548, 3.505478], [6.225895, 6.607912, 4.154001], [7.628164, 2.657262, 5.355807], [7.607489, 7.168901, 15.625591], [6.225895, 1.247064, 15.037832], [7.607636, 3.488614, 14.340341], [6.225895, 5.815896, 13.639423], [7.607218, -0.147887, 13.041691], [6.225895, 2.142741, 12.387096], [7.607239, 4.444628, 11.709954], [6.225895, 6.762034, 11.068997], [7.606197, 0.764542, 10.424137], [6.225895, 3.076262, 9.779861], [7.606079, 5.389264, 9.114533], [6.225895, 7.682128, 8.431953], [7.605331, 1.696422, 7.842352], [6.225895, 4.045099, 7.167337], [7.607185, 6.284768, 6.469869], [6.225895, 0.3651, 5.781707], [6.225895, 0.303502, 3.927454]]}}, {"cell": "clean Σ5(100) twist boundary", "k_mesh": [4, 4, 2], "energy_eV": -698565.9906423743, "stress_GPa": [[2.1605, 0.0, -0.0], [0.0, 2.1605, -0.0], [-0.0, -0.0, -0.3227]], "total_site_moment_bohr_magnetons": 0.0, "start_made_by": "relaxation in the learned potential PET-OMat", "start_angstrom": {"symbols": ["Pd", "Pd", "Pd", "Pd", "Pd", "Pd", "Pd", "Pd", "Pd", "Pd", "Pd", "Pd", "Pd", "Pd", "Pd", "Pd", "Pd", "Pd", "Pd", "Pd", "Pd", "Pd", "Pd", "Pd", "Pd", "Pd", "Pd", "Pd", "Pd", "Pd", "Pd", "Pd", "Pd", "Pd", "Pd", "Pd", "Pd", "Pd", "Pd", "Pd", "Pd", "Pd", "Pd", "Pd", "Pd", "Pd", "Pd", "Pd", "Pd", "Pd", "Pd", "Pd", "Pd", "Pd", "Pd", "Pd", "Pd", "Pd", "Pd", "Pd", "Pd", "Pd", "Pd", "Pd", "Pd", "Pd", "Pd", "Pd", "Pd", "Pd", "Pd", "Pd", "Pd", "Pd", "Pd", "Pd", "Pd", "Pd", "Pd", "Pd", "Pd", "Pd", "Pd", "Pd", "Pd", "Pd", "Pd", "Pd", "Pd", "Pd", "Pd", "Pd", "Pd", "Pd", "Pd", "Pd", "Pd", "Pd", "Pd", "Pd"], "cell": [[8.290332, -2.763444, 0.0], [2.763444, 8.290332, 0.0], [0.0, 0.0, 20.149965]], "positions": [[8.56476, 2.975949, 16.29639], [3.108449, 2.921573, 16.29639], [2.983496, 5.668816, 16.29639], [0.290629, 0.087552, 16.29639], [8.57286, 0.150028, 16.052648], [9.954582, 4.295194, 18.255777], [4.441888, 4.322598, 18.193083], [7.218542, 1.517556, 18.193083], [1.636847, 1.545944, 18.193083], [1.650056, 4.267791, 18.193083], [0.291042, 0.158407, 0.010565], [8.57286, 0.150028, 0.010565], [8.564347, 2.905094, 0.010565], [3.037594, 2.921986, 0.010565], [3.054351, 5.668403, 0.010565], [1.636847, 1.545944, 1.978013], [1.650056, 4.267791, 1.978013], [9.954582, 4.295194, 1.915319], [4.441888, 4.322598, 1.978013], [7.218542, 1.517556, 1.978013], [3.108449, 2.921573, 3.874706], [2.983496, 5.668816, 3.874706], [5.817517, 2.850996, 3.874706], [8.57286, 0.150028, 4.118448], [8.56476, 2.975949, 3.874706], [8.25255, 2.039318, 13.949689], [2.171818, 3.233783, 13.949689], [9.954582, 4.295194, 14.193431], [6.683571, -0.170282, 13.949689], [0.602839, 1.024183, 13.949689], [1.945682, 5.154667, 12.052995], [4.146263, 3.435722, 12.052995], [6.331666, 1.813182, 12.052995], [8.57286, 0.150028, 11.990302], [8.050611, 4.013763, 12.052995], [6.626639, -0.1281, 10.085548], [0.560657, 0.967251, 10.085548], [8.294732, 2.09625, 10.085548], [2.22875, 3.191601, 10.085548], [9.954582, 4.295194, 10.085548], [8.57286, 0.150028, 8.180794], [2.523723, 1.250319, 8.118101], [1.945682, 5.154667, 8.118101], [4.146263, 3.435722, 8.118101], [6.331666, 1.813182, 8.118101], [2.171818, 3.233783, 6.221407], [9.954582, 4.295194, 5.977665], [6.683571, -0.170282, 6.221407], [0.602839, 1.024183, 6.221407], [8.25255, 2.039318, 6.221407], [3.037872, 0.212505, 16.29639], [8.635337, 5.685017, 16.29639], [5.74694, 0.141928, 16.29639], [5.817517, 2.850996, 16.29639], [5.809416, 5.676916, 16.052648], [4.427694, 1.53175, 18.255777], [7.205332, -1.20429, 18.193083], [4.455098, 7.044445, 18.193083], [7.163735, 4.309388, 18.193083], [4.4135, -1.259097, 18.193083], [5.81793, 2.921851, 0.010565], [5.809416, 5.676916, 0.010565], [3.037459, 0.14165, 0.010565], [8.564482, 5.68543, 0.010565], [5.817795, 0.141515, 0.010565], [7.163735, 4.309388, 1.978013], [4.4135, -1.259097, 1.978013], [4.427694, 1.53175, 1.915319], [7.205332, -1.20429, 1.978013], [4.455098, 7.044445, 1.978013], [8.635337, 5.685017, 3.874706], [5.74694, 0.141928, 3.874706], [0.290629, 0.087552, 3.874706], [5.809416, 5.676916, 4.118448], [3.037872, 0.212505, 3.874706], [2.725662, -0.724126, 13.949689], [7.698706, 5.997227, 13.949689], [4.427694, 1.53175, 14.193431], [3.920127, 5.356606, 13.949689], [6.129727, 3.787627, 13.949689], [4.709126, -0.372221, 12.052995], [6.909707, -2.091166, 12.052995], [3.568222, 7.34007, 12.052995], [5.809416, 5.676916, 11.990302], [2.523723, 1.250319, 12.052995], [3.863195, 5.398788, 10.085548], [6.087545, 3.730695, 10.085548], [2.767844, -0.667194, 10.085548], [7.755638, 5.955045, 10.085548], [4.427694, 1.53175, 10.085548], [5.809416, 5.676916, 8.180794], [8.050611, 4.013763, 8.118101], [4.709126, -0.372221, 8.118101], [6.909707, -2.091166, 8.118101], [3.568222, 7.34007, 8.118101], [7.698706, 5.997227, 6.221407], [4.427694, 1.53175, 5.977665], [3.920127, 5.356606, 6.221407], [6.129727, 3.787627, 6.221407], [2.725662, -0.724126, 6.221407]]}, "relaxed_by_dft_angstrom": {"symbols": ["Pd", "Pd", "Pd", "Pd", "Pd", "Pd", "Pd", "Pd", "Pd", "Pd", "Pd", "Pd", "Pd", "Pd", "Pd", "Pd", "Pd", "Pd", "Pd", "Pd", "Pd", "Pd", "Pd", "Pd", "Pd", "Pd", "Pd", "Pd", "Pd", "Pd", "Pd", "Pd", "Pd", "Pd", "Pd", "Pd", "Pd", "Pd", "Pd", "Pd", "Pd", "Pd", "Pd", "Pd", "Pd", "Pd", "Pd", "Pd", "Pd", "Pd", "Pd", "Pd", "Pd", "Pd", "Pd", "Pd", "Pd", "Pd", "Pd", "Pd", "Pd", "Pd", "Pd", "Pd", "Pd", "Pd", "Pd", "Pd", "Pd", "Pd", "Pd", "Pd", "Pd", "Pd", "Pd", "Pd", "Pd", "Pd", "Pd", "Pd", "Pd", "Pd", "Pd", "Pd", "Pd", "Pd", "Pd", "Pd", "Pd", "Pd", "Pd", "Pd", "Pd", "Pd", "Pd", "Pd", "Pd", "Pd", "Pd", "Pd"], "cell": [[8.290332, -2.763444, 0.0], [2.763444, 8.290332, 0.0], [0.0, 0.0, 20.149965]], "positions": [[8.561936, 2.984952, 16.293233], [3.117452, 2.924397, 16.293233], [2.974493, 5.665992, 16.293233], [0.293453, 0.078549, 16.293233], [8.57286, 0.150028, 16.050389], [9.954582, 4.295194, 18.257148], [4.439693, 4.324836, 18.194437], [7.22078, 1.519752, 18.194437], [1.634609, 1.543749, 18.194437], [1.652252, 4.265553, 18.194437], [0.287101, 0.160391, 0.010565], [8.57286, 0.150028, 0.010565], [8.568288, 2.90311, 0.010565], [3.03561, 2.918045, 0.010565], [3.056334, 5.672344, 0.010565], [1.634609, 1.543749, 1.976659], [1.652252, 4.265553, 1.976659], [9.954582, 4.295194, 1.913948], [4.439693, 4.324836, 1.976659], [7.22078, 1.519752, 1.976659], [3.117452, 2.924397, 3.877863], [2.974493, 5.665992, 3.877863], [5.820341, 2.841993, 3.877863], [8.57286, 0.150028, 4.120707], [8.561936, 2.984952, 3.877863], [8.244889, 2.03381, 13.952845], [2.16631, 3.241444, 13.952845], [9.954582, 4.295194, 14.19569], [6.689079, -0.177943, 13.952845], [0.6105, 1.029691, 13.952845], [1.948781, 5.15514, 12.051642], [4.143164, 3.435249, 12.051642], [6.331193, 1.816281, 12.051642], [8.57286, 0.150028, 11.988931], [8.051084, 4.010664, 12.051642], [6.627417, -0.123757, 10.085548], [0.556313, 0.968029, 10.085548], [8.299075, 2.095472, 10.085548], [2.227972, 3.187257, 10.085548], [9.954582, 4.295194, 10.085548], [8.57286, 0.150028, 8.182165], [2.524196, 1.24722, 8.119454], [1.948781, 5.15514, 8.119454], [4.143164, 3.435249, 8.119454], [6.331193, 1.816281, 8.119454], [2.16631, 3.241444, 6.21825], [9.954582, 4.295194, 5.975406], [6.689079, -0.177943, 6.21825], [0.6105, 1.029691, 6.21825], [8.244889, 2.03381, 6.21825], [3.035048, 0.221508, 16.293233], [8.64434, 5.687841, 16.293233], [5.737937, 0.139104, 16.293233], [5.820341, 2.841993, 16.293233], [5.809416, 5.676916, 16.050389], [4.427694, 1.53175, 18.257148], [7.203137, -1.202052, 18.194437], [4.457336, 7.04664, 18.194437], [7.161497, 4.307193, 18.194437], [4.415696, -1.261335, 18.194437], [5.813989, 2.923835, 0.010565], [5.809416, 5.676916, 0.010565], [3.0414, 0.139666, 0.010565], [8.562498, 5.681489, 0.010565], [5.819778, 0.145456, 0.010565], [7.161497, 4.307193, 1.976659], [4.415696, -1.261335, 1.976659], [4.427694, 1.53175, 1.913948], [7.203137, -1.202052, 1.976659], [4.457336, 7.04664, 1.976659], [8.64434, 5.687841, 3.877863], [5.737937, 0.139104, 3.877863], [0.293453, 0.078549, 3.877863], [5.809416, 5.676916, 4.120707], [3.035048, 0.221508, 3.877863], [2.718001, -0.729634, 13.952845], [7.693198, 6.004888, 13.952845], [4.427694, 1.53175, 14.19569], [3.925635, 5.348945, 13.952845], [6.137388, 3.793135, 13.952845], [4.712225, -0.371748, 12.051642], [6.906608, -2.091639, 12.051642], [3.567749, 7.343169, 12.051642], [5.809416, 5.676916, 11.988931], [2.524196, 1.24722, 12.051642], [3.863973, 5.403131, 10.085548], [6.083201, 3.731473, 10.085548], [2.772187, -0.667972, 10.085548], [7.75486, 5.950701, 10.085548], [4.427694, 1.53175, 10.085548], [5.809416, 5.676916, 8.182165], [8.051084, 4.010664, 8.119454], [4.712225, -0.371748, 8.119454], [6.906608, -2.091639, 8.119454], [3.567749, 7.343169, 8.119454], [7.693198, 6.004888, 6.21825], [4.427694, 1.53175, 5.975406], [3.925635, 5.348945, 6.21825], [6.137388, 3.793135, 6.21825], [2.718001, -0.729634, 6.21825]]}}, {"cell": "Σ5(100) twist boundary with one H", "site": "interstitial, 4 neighbours at 1.85 Å and the next at 3.24", "energy_from_the_grain_eV": -0.245, "k_mesh": [4, 4, 2], "energy_eV": -698582.2723302383, "stress_GPa": [[1.844, 0.0157, -0.0], [0.0157, 1.8858, 0.0], [-0.0, 0.0, -0.675]], "total_site_moment_bohr_magnetons": 0.0, "start_made_by": "relaxation in the learned potential PET-OMat", "start_angstrom": {"symbols": ["Pd", "Pd", "Pd", "Pd", "Pd", "Pd", "Pd", "Pd", "Pd", "Pd", "Pd", "Pd", "Pd", "Pd", "Pd", "Pd", "Pd", "Pd", "Pd", "Pd", "Pd", "Pd", "Pd", "Pd", "Pd", "Pd", "Pd", "Pd", "Pd", "Pd", "Pd", "Pd", "Pd", "Pd", "Pd", "Pd", "Pd", "Pd", "Pd", "Pd", "Pd", "Pd", "Pd", "Pd", "Pd", "Pd", "Pd", "Pd", "Pd", "Pd", "Pd", "Pd", "Pd", "Pd", "Pd", "Pd", "Pd", "Pd", "Pd", "Pd", "Pd", "Pd", "Pd", "Pd", "Pd", "Pd", "Pd", "Pd", "Pd", "Pd", "Pd", "Pd", "Pd", "Pd", "Pd", "Pd", "Pd", "Pd", "Pd", "Pd", "Pd", "Pd", "Pd", "Pd", "Pd", "Pd", "Pd", "Pd", "Pd", "Pd", "Pd", "Pd", "Pd", "Pd", "Pd", "Pd", "Pd", "Pd", "Pd", "Pd", "H"], "cell": [[8.290332, -2.763444, 0.0], [2.763444, 8.290332, 0.0], [0.0, 0.0, 20.149965]], "positions": [[8.563503, 2.988587, 16.295792], [3.119372, 2.92722, 16.296156], [2.975629, 5.668872, 16.296156], [0.29574, 0.080742, 16.296125], [8.574532, 0.152375, 16.053068], [9.957175, 4.297521, 18.256883], [4.441267, 4.328129, 18.194021], [7.222248, 1.521829, 18.192877], [1.635814, 1.546552, 18.195613], [1.653734, 4.267963, 18.194021], [0.289202, 0.162687, 0.010067], [8.573319, 0.154034, 0.006792], [8.568446, 2.904881, 0.006009], [3.038158, 2.921727, 0.008015], [3.056841, 5.674365, 0.008015], [1.634395, 1.552704, 1.969881], [1.653645, 4.269808, 1.973491], [9.95233, 4.29548, 1.90919], [4.441356, 4.326284, 1.973491], [7.223112, 1.523973, 1.972241], [3.121862, 2.935208, 3.880365], [2.973139, 5.660884, 3.880365], [5.824058, 2.845551, 3.879654], [8.575178, 0.162527, 4.121227], [8.561274, 2.987098, 3.879654], [8.245978, 2.03601, 13.959019], [2.167507, 3.244508, 13.958655], [9.956528, 4.298364, 14.201743], [6.691343, -0.175915, 13.9588], [0.613031, 1.032614, 13.958686], [1.950537, 5.158372, 12.06079], [4.144464, 3.43772, 12.06079], [6.332303, 1.818477, 12.061935], [8.575555, 0.152661, 11.997927], [8.053029, 4.014171, 12.061935], [6.631394, -0.120559, 10.09976], [0.558633, 0.970981, 10.094778], [8.300156, 2.10001, 10.098837], [2.229182, 3.191385, 10.096831], [9.954563, 4.297765, 10.098053], [8.572904, 0.157201, 8.195655], [2.530779, 1.253909, 8.134963], [1.949358, 5.15695, 8.131354], [4.145642, 3.439142, 8.131354], [6.332899, 1.82071, 8.132604], [2.170308, 3.252393, 6.22448], [9.950953, 4.289855, 5.983619], [6.678405, -0.164352, 6.228561], [0.59012, 1.054984, 6.245583], [8.245089, 2.03854, 6.225192], [3.035816, 0.225018, 16.296125], [8.646951, 5.69091, 16.296011], [5.738381, 0.141738, 16.296011], [5.821829, 2.844061, 16.295792], [5.810801, 5.680273, 16.053068], [4.428157, 1.535127, 18.256883], [7.205118, -1.199532, 18.194423], [4.459186, 7.04954, 18.195613], [7.163084, 4.310819, 18.192877], [4.416771, -1.258152, 18.194423], [5.816886, 2.927768, 0.006009], [5.812014, 5.678615, 0.006792], [3.042354, 0.143074, 0.010067], [8.565778, 5.682594, 0.005086], [5.819553, 0.150054, 0.005086], [7.162221, 4.308675, 1.972241], [4.421226, -1.259922, 1.969439], [4.433003, 1.537168, 1.90919], [7.200662, -1.197762, 1.969439], [4.460605, 7.043389, 1.969881], [8.629662, 5.689423, 3.876285], [5.755671, 0.143226, 3.876285], [0.26399, 0.076592, 3.859263], [5.810155, 5.670121, 4.121227], [3.067567, 0.229168, 3.859263], [2.718526, -0.726854, 13.958686], [7.693989, 6.008564, 13.9588], [4.428804, 1.534284, 14.201743], [3.927494, 5.351584, 13.958655], [6.139354, 3.796638, 13.959019], [4.713191, -0.368889, 12.060389], [6.908697, -2.088794, 12.060389], [3.569048, 7.346253, 12.059199], [5.809777, 5.679987, 11.997927], [2.525953, 1.24984, 12.059199], [3.865819, 5.404706, 10.096831], [6.085176, 3.732638, 10.098837], [2.772923, -0.665221, 10.094778], [7.753938, 5.953207, 10.09976], [4.43077, 1.534883, 10.098053], [5.812429, 5.675447, 8.195655], [8.052434, 4.011938, 8.132604], [4.717818, -0.370147, 8.135406], [6.904071, -2.087537, 8.135406], [3.564221, 7.342183, 8.134963], [7.706928, 5.997, 6.228561], [4.434379, 1.542793, 5.983619], [3.924693, 5.3437, 6.22448], [6.140244, 3.794109, 6.225192], [2.741437, -0.749224, 6.245583], [1.665778, 0.15288, 5.052423]]}, "relaxed_by_dft_angstrom": {"symbols": ["Pd", "Pd", "Pd", "Pd", "Pd", "Pd", "Pd", "Pd", "Pd", "Pd", "Pd", "Pd", "Pd", "Pd", "Pd", "Pd", "Pd", "Pd", "Pd", "Pd", "Pd", "Pd", "Pd", "Pd", "Pd", "Pd", "Pd", "Pd", "Pd", "Pd", "Pd", "Pd", "Pd", "Pd", "Pd", "Pd", "Pd", "Pd", "Pd", "Pd", "Pd", "Pd", "Pd", "Pd", "Pd", "Pd", "Pd", "Pd", "Pd", "Pd", "Pd", "Pd", "Pd", "Pd", "Pd", "Pd", "Pd", "Pd", "Pd", "Pd", "Pd", "Pd", "Pd", "Pd", "Pd", "Pd", "Pd", "Pd", "Pd", "Pd", "Pd", "Pd", "Pd", "Pd", "Pd", "Pd", "Pd", "Pd", "Pd", "Pd", "Pd", "Pd", "Pd", "Pd", "Pd", "Pd", "Pd", "Pd", "Pd", "Pd", "Pd", "Pd", "Pd", "Pd", "Pd", "Pd", "Pd", "Pd", "Pd", "Pd", "H"], "cell": [[8.290332, -2.763444, 0.0], [2.763444, 8.290332, 0.0], [0.0, 0.0, 20.149965]], "positions": [[8.564371, 2.987178, 16.295941], [3.117899, 2.926481, 16.296811], [2.977101, 5.669611, 16.296811], [0.295255, 0.082082, 16.296753], [8.575114, 0.15202, 16.052896], [9.957289, 4.297618, 18.256042], [4.441169, 4.327844, 18.193699], [7.222513, 1.521095, 18.191709], [1.635817, 1.546529, 18.196137], [1.653832, 4.268248, 18.193699], [0.288907, 0.162623, 0.011338], [8.574445, 0.154737, 0.006958], [8.567321, 2.90535, 0.004727], [3.039424, 2.922007, 0.007786], [3.055576, 5.674085, 0.007786], [1.637354, 1.554583, 1.96909], [1.654152, 4.272117, 1.973444], [9.948766, 4.295067, 1.90864], [4.440848, 4.323975, 1.973444], [7.224486, 1.524154, 1.972028], [3.118634, 2.931517, 3.879184], [2.976366, 5.664575, 3.879184], [5.822568, 2.844445, 3.880283], [8.575627, 0.166942, 4.12097], [8.562765, 2.988203, 3.880283], [8.247518, 2.036618, 13.958869], [2.168242, 3.243034, 13.958], [9.957207, 4.298299, 14.201915], [6.69062, -0.17484, 13.958516], [0.611839, 1.031833, 13.958058], [1.950444, 5.158086, 12.061112], [4.144556, 3.438007, 12.061112], [6.331652, 1.818049, 12.063101], [8.575588, 0.152515, 11.998769], [8.053681, 4.014599, 12.063101], [6.631146, -0.120756, 10.100973], [0.558435, 0.971208, 10.093507], [8.298974, 2.100311, 10.100119], [2.228338, 3.192369, 10.09706], [9.955042, 4.296526, 10.097888], [8.5703, 0.159669, 8.196205], [2.529539, 1.257188, 8.135755], [1.948379, 5.154798, 8.131402], [4.146621, 3.441294, 8.131402], [6.331908, 1.82168, 8.132818], [2.170676, 3.247504, 6.225661], [9.948664, 4.286053, 5.983876], [6.672999, -0.161429, 6.231519], [0.581211, 1.04853, 6.250687], [8.245618, 2.036762, 6.224563], [3.036301, 0.223678, 16.296753], [8.645727, 5.690483, 16.296295], [5.739605, 0.142165, 16.296295], [5.820961, 2.845471, 16.295941], [5.810218, 5.680628, 16.052896], [4.428043, 1.53503, 18.256042], [7.205463, -1.199784, 18.194295], [4.459184, 7.049563, 18.196137], [7.16282, 4.311553, 18.191709], [4.416425, -1.2579, 18.194295], [5.818012, 2.927298, 0.004727], [5.810887, 5.677911, 0.006958], [3.04265, 0.143137, 0.011338], [8.565698, 5.6829, 0.003873], [5.819634, 0.149748, 0.003873], [7.160846, 4.308495, 1.972028], [4.420209, -1.259167, 1.96718], [4.436566, 1.537581, 1.90864], [7.20168, -1.198517, 1.96718], [4.457646, 7.041509, 1.96909], [8.623584, 5.690326, 3.873327], [5.761748, 0.142322, 3.873327], [0.260734, 0.087101, 3.854159], [5.809705, 5.665706, 4.12097], [3.070822, 0.218659, 3.854159], [2.719718, -0.726072, 13.958058], [7.694713, 6.007488, 13.958516], [4.428125, 1.534349, 14.201915], [3.926758, 5.353058, 13.958], [6.137814, 3.79603, 13.958869], [4.712764, -0.368884, 12.060515], [6.909125, -2.0888, 12.060515], [3.569063, 7.34627, 12.058673], [5.809744, 5.680133, 11.998769], [2.525937, 1.249823, 12.058673], [3.866663, 5.403723, 10.09706], [6.086358, 3.732337, 10.100119], [2.773121, -0.665448, 10.093507], [7.754186, 5.953405, 10.100973], [4.430291, 1.536122, 10.097888], [5.815032, 5.672979, 8.196205], [8.053424, 4.010969, 8.132818], [4.716551, -0.37014, 8.137665], [6.905338, -2.087544, 8.137665], [3.565461, 7.338904, 8.135755], [7.712333, 5.994077, 6.231519], [4.436668, 1.546595, 5.983876], [3.924325, 5.348589, 6.225661], [6.139715, 3.795886, 6.224563], [2.750346, -0.74277, 6.250687], [1.665778, 0.15288, 5.052423]]}}, {"cell": "Σ5(100) twist boundary with one H", "site": "interstitial, with like sites only 2.68 Å apart, 4 neighbours at 1.77–1.82 Å and the next at 3.15", "energy_from_the_grain_eV": -0.166, "k_mesh": [4, 4, 2], "energy_eV": -698582.1931461872, "stress_GPa": [[1.7907, -0.0379, -0.1063], [-0.0379, 1.7494, -0.0784], [-0.1063, -0.0784, -0.6928]], "total_site_moment_bohr_magnetons": 0.0, "start_made_by": "relaxation in the learned potential PET-OMat", "start_angstrom": {"symbols": ["Pd", "Pd", "Pd", "Pd", "Pd", "Pd", "Pd", "Pd", "Pd", "Pd", "Pd", "Pd", "Pd", "Pd", "Pd", "Pd", "Pd", "Pd", "Pd", "Pd", "Pd", "Pd", "Pd", "Pd", "Pd", "Pd", "Pd", "Pd", "Pd", "Pd", "Pd", "Pd", "Pd", "Pd", "Pd", "Pd", "Pd", "Pd", "Pd", "Pd", "Pd", "Pd", "Pd", "Pd", "Pd", "Pd", "Pd", "Pd", "Pd", "Pd", "Pd", "Pd", "Pd", "Pd", "Pd", "Pd", "Pd", "Pd", "Pd", "Pd", "Pd", "Pd", "Pd", "Pd", "Pd", "Pd", "Pd", "Pd", "Pd", "Pd", "Pd", "Pd", "Pd", "Pd", "Pd", "Pd", "Pd", "Pd", "Pd", "Pd", "Pd", "Pd", "Pd", "Pd", "Pd", "Pd", "Pd", "Pd", "Pd", "Pd", "Pd", "Pd", "Pd", "Pd", "Pd", "Pd", "Pd", "Pd", "Pd", "Pd", "H"], "cell": [[8.290332, -2.763444, 0.0], [2.763444, 8.290332, 0.0], [0.0, 0.0, 20.149965]], "positions": [[8.543121, 2.979962, 16.300585], [3.101423, 2.912009, 16.305679], [2.957162, 5.653938, 16.293494], [0.275403, 0.072395, 16.299669], [8.564038, 0.147678, 16.057244], [9.9371, 4.284074, 18.26038], [4.420446, 4.31528, 18.197881], [7.201154, 1.508441, 18.196256], [1.614637, 1.53331, 18.200761], [1.632567, 4.256291, 18.19838], [0.26392, 0.148495, 0.01034], [8.550193, 0.139688, 0.012495], [8.545501, 2.891104, 0.011209], [3.013969, 2.906431, 0.011695], [3.03274, 5.659785, 0.010194], [1.609575, 1.531041, 1.970693], [1.626009, 4.258142, 1.975545], [9.930793, 4.281132, 1.915266], [4.410939, 4.312889, 1.975469], [7.195492, 1.502402, 1.978049], [3.085033, 2.90827, 3.868068], [2.945418, 5.652221, 3.88594], [5.782315, 2.825613, 3.863645], [8.560883, 0.145642, 4.115305], [8.525249, 2.974933, 3.881123], [8.266561, 2.0446, 13.956408], [2.186965, 3.259026, 13.961733], [9.964406, 4.304376, 14.207214], [6.707918, -0.160484, 13.962878], [0.63586, 1.042344, 13.971284], [1.974797, 5.172067, 12.066069], [4.168291, 3.450065, 12.063696], [6.352825, 1.833644, 12.060732], [8.592906, 0.161705, 12.005796], [8.073981, 4.028604, 12.065739], [6.657152, -0.109321, 10.103152], [0.581653, 0.981569, 10.102794], [8.330268, 2.115509, 10.104789], [2.248526, 3.201403, 10.107884], [9.979524, 4.316355, 10.103195], [8.609932, 0.159056, 8.198452], [2.542982, 1.252448, 8.13174], [1.970376, 5.175651, 8.139027], [4.146604, 3.474748, 8.147388], [6.39154, 1.827372, 8.149155], [2.180715, 3.254558, 6.221114], [9.961835, 4.313792, 5.982069], [6.740563, -0.145011, 6.221451], [0.638019, 1.037379, 6.215126], [8.302964, 2.049459, 6.236151], [3.016771, 0.216252, 16.302212], [8.627909, 5.676251, 16.306121], [5.72029, 0.127548, 16.293883], [5.802275, 2.83597, 16.298374], [5.800527, 5.673856, 16.058252], [4.411268, 1.520563, 18.262035], [7.184224, -1.210556, 18.197647], [4.437717, 7.034755, 18.196619], [7.140921, 4.295726, 18.200823], [4.396476, -1.27112, 18.199418], [5.791431, 2.910089, 0.013204], [5.786045, 5.664147, 0.011979], [3.019089, 0.126769, 0.010757], [8.541516, 5.668634, 0.01166], [5.799522, 0.131832, 0.011514], [7.136029, 4.291128, 1.971685], [4.393094, -1.274302, 1.972033], [4.404866, 1.513969, 1.911702], [7.180468, -1.217002, 1.976594], [4.425219, 7.031438, 1.970588], [8.615993, 5.663977, 3.869194], [5.721518, 0.110069, 3.885626], [0.266725, 0.071852, 3.878859], [5.786519, 5.679772, 4.102218], [3.001033, 0.199549, 3.86213], [2.741497, -0.718479, 13.958094], [7.711406, 6.023407, 13.963389], [4.43818, 1.541087, 14.20488], [3.947241, 5.363958, 13.963517], [6.161538, 3.803845, 13.967811], [4.736451, -0.356677, 12.060996], [6.930022, -2.077893, 12.070211], [3.589389, 7.361335, 12.068885], [5.831377, 5.69215, 12.002435], [2.546607, 1.262096, 12.064688], [3.888517, 5.424583, 10.102807], [6.11228, 3.755659, 10.101531], [2.795846, -0.652983, 10.097727], [7.780169, 5.971053, 10.09837], [4.451374, 1.547568, 10.098225], [5.837402, 5.696615, 8.186612], [8.083204, 4.047908, 8.132068], [4.739188, -0.351424, 8.134313], [6.939572, -2.064912, 8.13145], [3.586554, 7.356348, 8.130955], [7.742777, 6.081993, 6.219722], [4.387145, 1.471349, 5.923076], [3.934047, 5.366634, 6.21969], [6.240228, 3.873224, 6.15645], [2.72015, -0.736774, 6.221691], [5.235467, 2.60509, 6.978773]]}, "relaxed_by_dft_angstrom": {"symbols": ["Pd", "Pd", "Pd", "Pd", "Pd", "Pd", "Pd", "Pd", "Pd", "Pd", "Pd", "Pd", "Pd", "Pd", "Pd", "Pd", "Pd", "Pd", "Pd", "Pd", "Pd", "Pd", "Pd", "Pd", "Pd", "Pd", "Pd", "Pd", "Pd", "Pd", "Pd", "Pd", "Pd", "Pd", "Pd", "Pd", "Pd", "Pd", "Pd", "Pd", "Pd", "Pd", "Pd", "Pd", "Pd", "Pd", "Pd", "Pd", "Pd", "Pd", "Pd", "Pd", "Pd", "Pd", "Pd", "Pd", "Pd", "Pd", "Pd", "Pd", "Pd", "Pd", "Pd", "Pd", "Pd", "Pd", "Pd", "Pd", "Pd", "Pd", "Pd", "Pd", "Pd", "Pd", "Pd", "Pd", "Pd", "Pd", "Pd", "Pd", "Pd", "Pd", "Pd", "Pd", "Pd", "Pd", "Pd", "Pd", "Pd", "Pd", "Pd", "Pd", "Pd", "Pd", "Pd", "Pd", "Pd", "Pd", "Pd", "Pd", "H"], "cell": [[8.290332, -2.763444, 0.0], [2.763444, 8.290332, 0.0], [0.0, 0.0, 20.149965]], "positions": [[8.543121, 2.979962, 16.300585], [3.101423, 2.912009, 16.305679], [2.957162, 5.653938, 16.293494], [0.275403, 0.072395, 16.299669], [8.564038, 0.147678, 16.057244], [9.9371, 4.284074, 18.26038], [4.420446, 4.31528, 18.197881], [7.201154, 1.508441, 18.196256], [1.614637, 1.53331, 18.200761], [1.632567, 4.256291, 18.19838], [0.26392, 0.148495, 0.01034], [8.550193, 0.139688, 0.012495], [8.545501, 2.891104, 0.011209], [3.013969, 2.906431, 0.011695], [3.03274, 5.659785, 0.010194], [1.609575, 1.531041, 1.970693], [1.626009, 4.258142, 1.975545], [9.930793, 4.281132, 1.915266], [4.410939, 4.312889, 1.975469], [7.195492, 1.502402, 1.978049], [3.085033, 2.90827, 3.868068], [2.945418, 5.652221, 3.88594], [5.782315, 2.825613, 3.863645], [8.560883, 0.145642, 4.115305], [8.525249, 2.974933, 3.881123], [8.266561, 2.0446, 13.956408], [2.186965, 3.259026, 13.961733], [9.964406, 4.304376, 14.207214], [6.707918, -0.160484, 13.962878], [0.63586, 1.042344, 13.971284], [1.974797, 5.172067, 12.066069], [4.168291, 3.450065, 12.063696], [6.352825, 1.833644, 12.060732], [8.592906, 0.161705, 12.005796], [8.073981, 4.028604, 12.065739], [6.657152, -0.109321, 10.103152], [0.581653, 0.981569, 10.102794], [8.330268, 2.115509, 10.104789], [2.248526, 3.201403, 10.107884], [9.979524, 4.316355, 10.103195], [8.609932, 0.159056, 8.198452], [2.542982, 1.252448, 8.13174], [1.970376, 5.175651, 8.139027], [4.146604, 3.474748, 8.147388], [6.39154, 1.827372, 8.149155], [2.180715, 3.254558, 6.221114], [9.961835, 4.313792, 5.982069], [6.740563, -0.145011, 6.221451], [0.638019, 1.037379, 6.215126], [8.302964, 2.049459, 6.236151], [3.016771, 0.216252, 16.302212], [8.627909, 5.676251, 16.306121], [5.72029, 0.127548, 16.293883], [5.802275, 2.83597, 16.298374], [5.800527, 5.673856, 16.058252], [4.411268, 1.520563, 18.262035], [7.184224, -1.210556, 18.197647], [4.437717, 7.034755, 18.196619], [7.140921, 4.295726, 18.200823], [4.396476, -1.27112, 18.199418], [5.791431, 2.910089, 0.013204], [5.786045, 5.664147, 0.011979], [3.019089, 0.126769, 0.010757], [8.541516, 5.668634, 0.01166], [5.799522, 0.131832, 0.011514], [7.136029, 4.291128, 1.971685], [4.393094, -1.274302, 1.972033], [4.404866, 1.513969, 1.911702], [7.180468, -1.217002, 1.976594], [4.425219, 7.031438, 1.970588], [8.615993, 5.663977, 3.869194], [5.721518, 0.110069, 3.885626], [0.266725, 0.071852, 3.878859], [5.786519, 5.679772, 4.102218], [3.001033, 0.199549, 3.86213], [2.741497, -0.718479, 13.958094], [7.711406, 6.023407, 13.963389], [4.43818, 1.541087, 14.20488], [3.947241, 5.363958, 13.963517], [6.161538, 3.803845, 13.967811], [4.736451, -0.356677, 12.060996], [6.930022, -2.077893, 12.070211], [3.589389, 7.361335, 12.068885], [5.831377, 5.69215, 12.002435], [2.546607, 1.262096, 12.064688], [3.888517, 5.424583, 10.102807], [6.11228, 3.755659, 10.101531], [2.795846, -0.652983, 10.097727], [7.780169, 5.971053, 10.09837], [4.451374, 1.547568, 10.098225], [5.837402, 5.696615, 8.186612], [8.083204, 4.047908, 8.132068], [4.739188, -0.351424, 8.134313], [6.939572, -2.064912, 8.13145], [3.586554, 7.356348, 8.130955], [7.742777, 6.081993, 6.219722], [4.387145, 1.471349, 5.923076], [3.934047, 5.366634, 6.21969], [6.240228, 3.873224, 6.15645], [2.72015, -0.736774, 6.221691], [5.235467, 2.60509, 6.978773]]}}, {"cell": "Σ5(100) twist boundary with one H", "site": "interstitial, with like sites only 2.23 Å apart, 3 neighbours at 1.73–1.81 Å and the next at 2.55", "energy_from_the_grain_eV": -0.162, "k_mesh": [4, 4, 2], "energy_eV": -698582.1891713649, "stress_GPa": [[1.8133, -0.0036, 0.0329], [-0.0036, 1.8744, 0.0327], [0.0329, 0.0327, -0.6852]], "total_site_moment_bohr_magnetons": 0.0, "start_made_by": "relaxation in the learned potential PET-OMat", "start_angstrom": {"symbols": ["Pd", "Pd", "Pd", "Pd", "Pd", "Pd", "Pd", "Pd", "Pd", "Pd", "Pd", "Pd", "Pd", "Pd", "Pd", "Pd", "Pd", "Pd", "Pd", "Pd", "Pd", "Pd", "Pd", "Pd", "Pd", "Pd", "Pd", "Pd", "Pd", "Pd", "Pd", "Pd", "Pd", "Pd", "Pd", "Pd", "Pd", "Pd", "Pd", "Pd", "Pd", "Pd", "Pd", "Pd", "Pd", "Pd", "Pd", "Pd", "Pd", "Pd", "Pd", "Pd", "Pd", "Pd", "Pd", "Pd", "Pd", "Pd", "Pd", "Pd", "Pd", "Pd", "Pd", "Pd", "Pd", "Pd", "Pd", "Pd", "Pd", "Pd", "Pd", "Pd", "Pd", "Pd", "Pd", "Pd", "Pd", "Pd", "Pd", "Pd", "Pd", "Pd", "Pd", "Pd", "Pd", "Pd", "Pd", "Pd", "Pd", "Pd", "Pd", "Pd", "Pd", "Pd", "Pd", "Pd", "Pd", "Pd", "Pd", "Pd", "H"], "cell": [[8.290332, -2.763444, 0.0], [2.763444, 8.290332, 0.0], [0.0, 0.0, 20.149965]], "positions": [[8.571489, 2.999357, 16.294578], [3.128356, 2.940507, 16.293241], [2.983845, 5.682699, 16.298579], [0.302715, 0.090534, 16.296691], [8.577901, 0.161009, 16.053], [9.963405, 4.310334, 18.257506], [4.450947, 4.339358, 18.19434], [7.23174, 1.535965, 18.195149], [1.645169, 1.558771, 18.19165], [1.662128, 4.27991, 18.19278], [0.299806, 0.176391, 0.006523], [8.586782, 0.167342, 0.005949], [8.579133, 2.919535, 0.008114], [3.045368, 2.933654, 0.005841], [3.067422, 5.685861, 0.005845], [1.651766, 1.563969, 1.973653], [1.660354, 4.282361, 1.974704], [9.967409, 4.30941, 1.910023], [4.444366, 4.341484, 1.973637], [7.231452, 1.537406, 1.971817], [3.125301, 2.952314, 3.88536], [2.967834, 5.684213, 3.878391], [5.826906, 2.855955, 3.881181], [8.579302, 0.160242, 4.123077], [8.560412, 2.99367, 3.879845], [8.235747, 2.037797, 13.961053], [2.159475, 3.244122, 13.959427], [9.950998, 4.300785, 14.201593], [6.683442, -0.17831, 13.959077], [0.604356, 1.033344, 13.956255], [1.940332, 5.157851, 12.062381], [4.13469, 3.437603, 12.059666], [6.323196, 1.817711, 12.060661], [8.565545, 0.151718, 11.999641], [8.043518, 4.013063, 12.059717], [6.618726, -0.121185, 10.096911], [0.54948, 0.971, 10.098248], [8.290942, 2.093587, 10.101362], [2.217826, 3.188389, 10.096209], [9.945096, 4.296688, 10.097323], [8.56284, 0.154006, 8.192725], [2.511801, 1.249006, 8.129626], [1.935891, 5.155691, 8.131523], [4.128907, 3.436597, 8.133013], [6.322852, 1.818067, 8.133237], [2.154128, 3.240802, 6.225693], [9.949409, 4.296692, 5.985013], [6.683895, -0.167752, 6.230103], [0.591402, 1.034781, 6.229774], [8.235114, 2.04232, 6.222348], [3.044564, 0.234326, 16.295047], [8.653837, 5.705137, 16.293323], [5.746779, 0.156273, 16.298737], [5.830489, 2.855108, 16.296222], [5.815251, 5.687295, 16.053471], [4.437465, 1.546733, 18.257207], [7.213826, -1.186885, 18.194962], [4.468694, 7.061598, 18.196372], [7.172097, 4.323033, 18.194468], [4.426395, -1.247403, 18.195619], [5.823526, 2.940602, 0.008627], [5.820853, 5.692058, 0.010253], [3.053427, 0.157449, 0.007928], [8.57532, 5.696817, 0.009645], [5.833168, 0.163146, 0.007648], [7.171691, 4.319877, 1.974668], [4.430809, -1.239853, 1.963772], [4.438638, 1.553377, 1.911696], [7.227051, -1.184344, 1.967363], [4.465367, 7.06607, 1.969006], [8.696749, 5.700275, 3.867479], [5.759907, 0.1708, 3.873192], [0.329713, 0.091441, 3.880256], [5.770885, 5.686265, 4.107663], [3.05047, 0.257224, 3.879611], [2.710263, -0.726542, 13.961104], [7.686662, 6.006322, 13.957608], [4.42437, 1.536424, 14.201793], [3.920349, 5.350258, 13.958426], [6.130334, 3.797647, 13.955339], [4.703825, -0.369328, 12.061032], [6.898448, -2.089317, 12.058545], [3.560168, 7.34505, 12.060079], [5.801192, 5.67992, 11.996283], [2.517826, 1.249261, 12.061669], [3.85193, 5.404073, 10.09794], [6.074361, 3.732605, 10.096445], [2.762101, -0.664983, 10.096294], [7.744273, 5.953968, 10.095992], [4.417518, 1.535006, 10.098238], [5.791607, 5.679141, 8.198011], [8.041022, 4.006862, 8.136532], [4.699354, -0.363317, 8.134045], [6.898408, -2.087906, 8.138309], [3.555371, 7.344356, 8.132102], [7.686298, 5.995398, 6.263017], [4.41933, 1.538298, 5.986288], [3.906036, 5.348313, 6.227854], [6.114587, 3.789013, 6.234568], [2.686803, -0.716579, 6.223091], [4.474812, -1.787325, 4.607035]]}, "relaxed_by_dft_angstrom": {"symbols": ["Pd", "Pd", "Pd", "Pd", "Pd", "Pd", "Pd", "Pd", "Pd", "Pd", "Pd", "Pd", "Pd", "Pd", "Pd", "Pd", "Pd", "Pd", "Pd", "Pd", "Pd", "Pd", "Pd", "Pd", "Pd", "Pd", "Pd", "Pd", "Pd", "Pd", "Pd", "Pd", "Pd", "Pd", "Pd", "Pd", "Pd", "Pd", "Pd", "Pd", "Pd", "Pd", "Pd", "Pd", "Pd", "Pd", "Pd", "Pd", "Pd", "Pd", "Pd", "Pd", "Pd", "Pd", "Pd", "Pd", "Pd", "Pd", "Pd", "Pd", "Pd", "Pd", "Pd", "Pd", "Pd", "Pd", "Pd", "Pd", "Pd", "Pd", "Pd", "Pd", "Pd", "Pd", "Pd", "Pd", "Pd", "Pd", "Pd", "Pd", "Pd", "Pd", "Pd", "Pd", "Pd", "Pd", "Pd", "Pd", "Pd", "Pd", "Pd", "Pd", "Pd", "Pd", "Pd", "Pd", "Pd", "Pd", "Pd", "Pd", "H"], "cell": [[8.290332, -2.763444, 0.0], [2.763444, 8.290332, 0.0], [0.0, 0.0, 20.149965]], "positions": [[8.571482, 2.998675, 16.295398], [3.127014, 2.939443, 16.292712], [2.984057, 5.682622, 16.298204], [0.302259, 0.09157, 16.297095], [8.576664, 0.161032, 16.052096], [9.962816, 4.311, 18.256179], [4.450867, 4.340105, 18.192103], [7.230857, 1.535659, 18.194427], [1.645271, 1.558657, 18.190132], [1.660894, 4.280159, 18.190771], [0.300169, 0.175341, 0.005053], [8.58798, 0.166729, 0.004349], [8.578292, 2.919802, 0.006397], [3.044579, 2.934206, 0.00311], [3.064626, 5.685135, 0.003853], [1.65427, 1.562514, 1.975146], [1.660053, 4.280345, 1.974744], [9.966038, 4.307975, 1.910957], [4.441489, 4.341336, 1.970214], [7.231753, 1.536916, 1.967414], [3.127298, 2.951858, 3.887143], [2.961906, 5.686515, 3.879554], [5.827465, 2.860992, 3.878143], [8.584154, 0.157539, 4.124462], [8.556679, 2.98792, 3.87821], [8.236283, 2.039742, 13.961107], [2.159945, 3.24405, 13.959213], [9.951751, 4.302528, 14.201732], [6.681062, -0.175383, 13.958339], [0.601518, 1.034903, 13.956056], [1.939545, 5.159991, 12.063147], [4.134408, 3.438823, 12.059612], [6.322701, 1.819292, 12.060559], [8.565101, 0.153087, 12.000951], [8.042909, 4.014889, 12.059783], [6.618862, -0.11963, 10.09718], [0.551822, 0.97366, 10.100053], [8.291245, 2.094819, 10.102387], [2.21774, 3.190047, 10.096697], [9.946003, 4.298641, 10.097575], [8.564428, 0.156568, 8.192366], [2.512253, 1.25113, 8.128561], [1.937617, 5.156631, 8.131936], [4.131096, 3.437626, 8.132829], [6.324737, 1.819234, 8.134036], [2.157762, 3.23807, 6.227659], [9.95413, 4.298297, 5.988234], [6.679143, -0.162367, 6.230809], [0.587862, 1.035891, 6.230625], [8.241242, 2.044773, 6.224301], [3.045499, 0.232407, 16.295794], [8.652141, 5.705141, 16.29404], [5.747708, 0.155991, 16.299463], [5.8307, 2.856176, 16.296292], [5.81491, 5.68851, 16.052959], [4.437705, 1.547714, 18.255291], [7.213587, -1.187382, 18.195167], [4.467951, 7.061383, 18.195355], [7.171994, 4.32481, 18.194387], [4.42584, -1.246059, 18.196165], [5.822665, 2.941579, 0.005406], [5.819032, 5.69439, 0.010048], [3.053061, 0.159206, 0.00728], [8.57531, 5.698021, 0.010935], [5.832666, 0.163212, 0.008148], [7.170925, 4.321136, 1.970026], [4.429933, -1.234806, 1.963306], [4.438156, 1.558135, 1.909895], [7.231537, -1.184984, 1.965784], [4.461026, 7.066577, 1.967254], [8.690329, 5.702047, 3.862171], [5.770742, 0.176671, 3.865112], [0.328461, 0.091944, 3.881232], [5.753849, 5.680434, 4.097763], [3.057123, 0.25061, 3.878293], [2.711331, -0.724729, 13.960748], [7.687024, 6.006051, 13.957396], [4.425231, 1.538235, 14.201432], [3.919016, 5.352763, 13.9578], [6.127745, 3.79888, 13.954838], [4.70382, -0.368003, 12.060234], [6.897857, -2.088366, 12.058459], [3.55991, 7.346751, 12.060795], [5.800947, 5.682192, 11.996495], [2.518223, 1.250461, 12.062858], [3.851098, 5.404257, 10.099096], [6.075046, 3.73458, 10.096988], [2.761184, -0.66363, 10.096314], [7.743917, 5.956015, 10.093889], [4.417112, 1.536924, 10.097321], [5.789079, 5.679885, 8.198823], [8.042664, 4.008128, 8.139022], [4.69884, -0.360711, 8.134813], [6.905404, -2.084934, 8.142849], [3.558517, 7.345492, 8.131882], [7.700281, 5.986392, 6.275873], [4.424963, 1.539921, 5.985885], [3.906204, 5.350007, 6.226858], [6.115769, 3.788278, 6.235062], [2.696432, -0.716096, 6.223892], [4.454575, -1.861301, 4.635124]]}}], "run_times": ["r²SCAN equation of state in the DFT code (1 atoms): 6 s on 16 vCPUs (AMD EPYC).", "vibrations with the learned potential PET-OMat (108 atoms): 68 s on 16 vCPUs (Intel Xeon).", "search for sites, and vibrations, with the learned potential PET-OMat, 4 runs (88 to 108 atoms): 158 to 287 s each on 16 vCPUs (AMD EPYC, Intel Xeon).", "r²SCAN relaxation, 16 runs (88 to 109 atoms): 31 to 1,088 s each on 16 vCPUs (AMD EPYC, Intel Xeon).", "search for the boundary's structure with the learned potential PET-OMat, 3 runs (88 to 100 atoms): 54 to 67 s each on 16 vCPUs (AMD EPYC, Intel Xeon)."]}